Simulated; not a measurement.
{"material": "Sc in Pd at 900 K", "family": "solutes at the grain boundaries of liners, plugs and other chip metals", "design": {"metal": "Pd", "solute": "Sc", "kelvin": 900}, "subject": "A solute's segregation to high-angle grain boundaries of a metal", "method": "The DFT code: r²SCAN with PAW at 420 eV and Gaussian smearing of 0.2 eV, extrapolated to none, with spin where the host is Co, and a starting spin on solutes that may keep one. One solute lies in a crystal of 96 to 128 atoms, or at one of three high-angle boundaries in a periodic bicrystal of 80 to 112. The learned potential PET-OMat (or PET-MAD, for Ti, and for O and F in Co, Mo and W) picks up to four sites at each, and DFT relaxes them. The boundaries' widths, the harmonic vibrations and the thermal expansion come from such a potential. White and Coghlan's isotherm combines the sites. Each energy is corrected, from DFT's stress, for the strain that the cell would release if the grain could swell or the boundary widen. The boundary's stiffness is the potential's.", "check_against_measurements": {"summary": "No usable free energy of one solute was found measured in any of these metals, so the checks are on others. On fourteen pairs in Cu, Ni, Al, Pt and Nb, the change between two solutes was 0.28 eV off, against 0.46 for predicting no change, and on ten in Fe it was 0.55 against 0.35, mostly since P and S were 1.1 and 0.7 eV too strong, with nearly every large change in the right direction. The measured values were about 0.6 of ours, so the error grows with the strength. Four pairs in hcp metals were checked, which is too few for a verdict. Ca and Y in Mg (−0.37 and −0.25 eV) were near the −0.32 and −0.27 that we derived from single boundaries' profiles (Mouhib 2024, whose own value from the peak is about −0.16, and Robson 2016). Co and Cr in Zr were too strong by 1.2 and 0.5 eV, against tracer diffusion's −0.07 and 0 (Corvalán Moya 2007), and the cause is unchecked. In an as-grown Ru film, which needn't be at equilibrium, one impurity that segregates in our calculation wasn't enriched at the boundaries (Wang and co-workers). Nothing checks the deepest site or the added volume, and the clean boundaries' energies, which the reports print, failed a check against hot metals, by threefold in W and Mo.", "properties": {"free energy of segregation to the boundaries": {"bar": "unchecked", "least_change_taken_as_resolved": "0.7 eV"}}, "failed": {"a clean boundary's energy": "an error in a change of 0.60 in the logarithm, against a bar of 0.30 and 0.50 for predicting no change"}}, "limits": "Three ordered boundaries stand for a polycrystal's. The sites fill independently, so solutes neither attract nor repel one another, beyond their own images 5 to 10 Å away. Whether the solute would dissolve or precipitate isn't tested. A site is set aside if the boundary rebuilds around it and stays so without the solute. In the small cell one grain can slide about 1 Å towards a solute. Such sites are kept, and their number is rough. A solute with no preference comes out near −0.05 eV, since the sites that are counted can make several monolayers. The boundaries in Ti, hcp Co and Au include twins or other boundaries of low energy, since some that are more general rebuild in the potential. r²SCAN in the DFT code gives hcp Co a fault of −75 mJ/m², against a measured 27 (Korner 1983), and magnetises Pd, which is held nonmagnetic here. The causes are unchecked. A solute with spin starts from one state in each cell, and no lower one is sought. In test cells of non-magnetic metals, of which only Cu's had a grain boundary, other starts lowered none by more than 0.13 eV, except Co in Au (0.7 eV). At the twist boundaries of Ti and hcp Co, the k-mesh lacks some of the cell's symmetry along its long axis, which the DFT code may warn of. The effect wasn't measured.", "values": [{"property": "volume that one dissolved atom adds", "value": 2.874, "unit": "Å³"}, {"property": "free energy of segregation to the boundaries", "value": 0.003, "unit": "eV"}, {"property": "segregation energy at the deepest site that was calculated", "value": -0.179, "unit": "eV"}], "free_energy_of_segregation_eV_by_kelvin": {"400": -0.045, "500": -0.033, "600": -0.022, "700": -0.013, "800": -0.004, "900": 0.003}, "report": "Pd is fcc here, with a = 3.908 Å and a bulk modulus of 184 GPa.\nIn the grain, Sc (in place of one Pd, 12 neighbours at 2.76 Å and the next at 3.90) changes the volume by +2.87 Å³, or +19% of one Pd atom's. The learned potential PET-OMat relaxed that cell, and r²SCAN's forces on it were too small to ask for a further step.\nThe energy to move one Sc from the grain to each site, without vibrations, so that a negative one attracts it. The learned potential PET-OMat picked and first relaxed these sites, and r²SCAN in the DFT code relaxed them further wherever its forces asked for that. A site's number names a place in that clean boundary, and is the same for every solute in this metal. Its count can take in other sites that are nearly alike.\n  Σ5(210) tilt, clean 0.96 J/m² at 0 K:\n    -0.12 eV, counted as 11.7 sites/nm² (in place of one Pd, 0.2 Å from site 5, 11 neighbours at 2.67–2.99 Å and the next at 3.45)\n    -0.03 eV, counted as 5.9 sites/nm² (in place of one Pd, 0.0 Å from site 4, 12 neighbours at 2.81–2.97 Å and the next at 3.84)\n    +0.00 eV, counted as 23.4 sites/nm² (in place of one Pd, 0.0 Å from site 6, 12 neighbours at 2.68–2.88 Å and the next at 3.74)\n  Σ9(221) tilt, clean 0.80 J/m² at 0 K:\n    -0.18 eV, counted as 4.4 sites/nm² (in place of one Pd, 0.1 Å from site 8, with like sites only 2.76 Å apart, 12 neighbours at 2.70–2.83 Å and the next at 3.84)\n    -0.12 eV, counted as 8.7 sites/nm² (in place of one Pd, 0.2 Å from site 3, with like sites only 2.76 Å apart, 11 neighbours at 2.55–3.07 Å and the next at 3.63)\n    -0.04 eV, counted as 4.4 sites/nm² (in place of one Pd, 0.0 Å from site 9, with like sites only 2.75 Å apart, 12 neighbours at 2.74–2.83 Å and the next at 3.82)\n  Σ5(100) twist, clean 0.73 J/m² at 0 K:\n    -0.08 eV, counted as 21.0 sites/nm² (in place of one Pd, 0.1 Å from site 3, with like sites only 2.72 Å apart, 12 neighbours at 2.70–2.86 Å and the next at 3.83)\n    +0.02 eV, counted as 21.0 sites/nm² (in place of one Pd, 0.1 Å from site 1, with like sites only 2.55 Å apart, 10 neighbours at 2.50–2.84 Å and the next at 3.37)\n    +0.05 eV, counted as 5.2 sites/nm² (in place of one Pd, 0.0 Å from site 2, 12 neighbours at 2.85–2.86 Å and the next at 3.83)\nTo the three boundaries together, at 900 K and a quarter of a monolayer, the free energy of segregation is +0.00 eV. It would be -0.14 without the vibrations and thermal expansion, which are the learned potential's, on the structures that it relaxed.", "cells": [{"cell": "clean grain", "k_mesh": [6, 6, 6], "energy_eV": -754458.8097940629, "stress_GPa": [[-0.1881, 0.0, 0.0], [0.0, -0.1881, -0.0], [0.0, -0.0, -0.1881]], "total_site_moment_bohr_magnetons": 0.0, "start_made_by": "the ideal lattice", "start_angstrom": {"symbols": ["Pd", "Pd", "Pd", "Pd", "Pd", "Pd", "Pd", "Pd", "Pd", "Pd", "Pd", "Pd", "Pd", "Pd", "Pd", "Pd", "Pd", "Pd", "Pd", "Pd", "Pd", "Pd", "Pd", "Pd", "Pd", "Pd", "Pd", "Pd", "Pd", "Pd", "Pd", "Pd", "Pd", "Pd", "Pd", "Pd", "Pd", "Pd", "Pd", "Pd", "Pd", "Pd", "Pd", "Pd", "Pd", "Pd", "Pd", "Pd", "Pd", "Pd", "Pd", "Pd", "Pd", "Pd", "Pd", "Pd", "Pd", "Pd", "Pd", "Pd", "Pd", "Pd", "Pd", "Pd", "Pd", "Pd", "Pd", "Pd", "Pd", "Pd", "Pd", "Pd", "Pd", "Pd", "Pd", "Pd", "Pd", "Pd", "Pd", "Pd", "Pd", "Pd", "Pd", "Pd", "Pd", "Pd", "Pd", "Pd", "Pd", "Pd", "Pd", "Pd", "Pd", "Pd", "Pd", "Pd", "Pd", "Pd", "Pd", "Pd", "Pd", "Pd", "Pd", "Pd", "Pd", "Pd", "Pd", "Pd"], "cell": [[11.7243, 0.0, 0.0], [0.0, 11.7243, 0.0], [0.0, 0.0, 11.7243]], "positions": [[0.0, 0.0, 0.0], [0.0, 1.95405, 1.95405], [1.95405, 0.0, 1.95405], [1.95405, 1.95405, 0.0], [0.0, 0.0, 3.9081], [0.0, 1.95405, 5.86215], [1.95405, 0.0, 5.86215], [1.95405, 1.95405, 3.9081], [0.0, 0.0, 7.8162], [0.0, 1.95405, 9.77025], [1.95405, 0.0, 9.77025], [1.95405, 1.95405, 7.8162], [0.0, 3.9081, 0.0], [0.0, 5.86215, 1.95405], [1.95405, 3.9081, 1.95405], [1.95405, 5.86215, 0.0], [0.0, 3.9081, 3.9081], [0.0, 5.86215, 5.86215], [1.95405, 3.9081, 5.86215], [1.95405, 5.86215, 3.9081], [0.0, 3.9081, 7.8162], [0.0, 5.86215, 9.77025], [1.95405, 3.9081, 9.77025], [1.95405, 5.86215, 7.8162], [0.0, 7.8162, 0.0], [0.0, 9.77025, 1.95405], [1.95405, 7.8162, 1.95405], [1.95405, 9.77025, 0.0], [0.0, 7.8162, 3.9081], [0.0, 9.77025, 5.86215], [1.95405, 7.8162, 5.86215], [1.95405, 9.77025, 3.9081], [0.0, 7.8162, 7.8162], [0.0, 9.77025, 9.77025], [1.95405, 7.8162, 9.77025], [1.95405, 9.77025, 7.8162], [3.9081, 0.0, 0.0], [3.9081, 1.95405, 1.95405], [5.86215, 0.0, 1.95405], [5.86215, 1.95405, 0.0], [3.9081, 0.0, 3.9081], [3.9081, 1.95405, 5.86215], [5.86215, 0.0, 5.86215], [5.86215, 1.95405, 3.9081], [3.9081, 0.0, 7.8162], [3.9081, 1.95405, 9.77025], [5.86215, 0.0, 9.77025], [5.86215, 1.95405, 7.8162], [3.9081, 3.9081, 0.0], [3.9081, 5.86215, 1.95405], [5.86215, 3.9081, 1.95405], [5.86215, 5.86215, 0.0], [3.9081, 3.9081, 3.9081], [3.9081, 5.86215, 5.86215], [5.86215, 3.9081, 5.86215], [5.86215, 5.86215, 3.9081], [3.9081, 3.9081, 7.8162], [3.9081, 5.86215, 9.77025], [5.86215, 3.9081, 9.77025], [5.86215, 5.86215, 7.8162], [3.9081, 7.8162, 0.0], [3.9081, 9.77025, 1.95405], [5.86215, 7.8162, 1.95405], [5.86215, 9.77025, 0.0], [3.9081, 7.8162, 3.9081], [3.9081, 9.77025, 5.86215], [5.86215, 7.8162, 5.86215], [5.86215, 9.77025, 3.9081], [3.9081, 7.8162, 7.8162], [3.9081, 9.77025, 9.77025], [5.86215, 7.8162, 9.77025], [5.86215, 9.77025, 7.8162], [7.8162, 0.0, 0.0], [7.8162, 1.95405, 1.95405], [9.77025, 0.0, 1.95405], [9.77025, 1.95405, 0.0], [7.8162, 0.0, 3.9081], [7.8162, 1.95405, 5.86215], [9.77025, 0.0, 5.86215], [9.77025, 1.95405, 3.9081], [7.8162, 0.0, 7.8162], [7.8162, 1.95405, 9.77025], [9.77025, 0.0, 9.77025], [9.77025, 1.95405, 7.8162], [7.8162, 3.9081, 0.0], [7.8162, 5.86215, 1.95405], [9.77025, 3.9081, 1.95405], [9.77025, 5.86215, 0.0], [7.8162, 3.9081, 3.9081], [7.8162, 5.86215, 5.86215], [9.77025, 3.9081, 5.86215], [9.77025, 5.86215, 3.9081], [7.8162, 3.9081, 7.8162], [7.8162, 5.86215, 9.77025], [9.77025, 3.9081, 9.77025], [9.77025, 5.86215, 7.8162], [7.8162, 7.8162, 0.0], [7.8162, 9.77025, 1.95405], [9.77025, 7.8162, 1.95405], [9.77025, 9.77025, 0.0], [7.8162, 7.8162, 3.9081], [7.8162, 9.77025, 5.86215], [9.77025, 7.8162, 5.86215], [9.77025, 9.77025, 3.9081], [7.8162, 7.8162, 7.8162], [7.8162, 9.77025, 9.77025], [9.77025, 7.8162, 9.77025], [9.77025, 9.77025, 7.8162]]}, "relaxed_by_dft_angstrom": {"symbols": ["Pd", "Pd", "Pd", "Pd", "Pd", "Pd", "Pd", "Pd", "Pd", "Pd", "Pd", "Pd", "Pd", "Pd", "Pd", "Pd", "Pd", "Pd", "Pd", "Pd", "Pd", "Pd", "Pd", "Pd", "Pd", "Pd", "Pd", "Pd", "Pd", "Pd", "Pd", "Pd", "Pd", "Pd", "Pd", "Pd", "Pd", "Pd", "Pd", "Pd", "Pd", "Pd", "Pd", "Pd", "Pd", "Pd", "Pd", "Pd", "Pd", "Pd", "Pd", "Pd", "Pd", "Pd", "Pd", "Pd", "Pd", "Pd", "Pd", "Pd", "Pd", "Pd", "Pd", "Pd", "Pd", "Pd", "Pd", "Pd", "Pd", "Pd", "Pd", "Pd", "Pd", "Pd", "Pd", "Pd", "Pd", "Pd", "Pd", "Pd", "Pd", "Pd", "Pd", "Pd", "Pd", "Pd", "Pd", "Pd", "Pd", "Pd", "Pd", "Pd", "Pd", "Pd", "Pd", "Pd", "Pd", "Pd", "Pd", "Pd", "Pd", "Pd", "Pd", "Pd", "Pd", "Pd", "Pd", "Pd"], "cell": [[11.7243, 0.0, 0.0], [0.0, 11.7243, 0.0], [0.0, 0.0, 11.7243]], "positions": [[0.0, 0.0, 0.0], [0.0, 1.95405, 1.95405], [1.95405, 0.0, 1.95405], [1.95405, 1.95405, 0.0], [0.0, 0.0, 3.9081], [0.0, 1.95405, 5.86215], [1.95405, 0.0, 5.86215], [1.95405, 1.95405, 3.9081], [0.0, 0.0, 7.8162], [0.0, 1.95405, 9.77025], [1.95405, 0.0, 9.77025], [1.95405, 1.95405, 7.8162], [0.0, 3.9081, 0.0], [0.0, 5.86215, 1.95405], [1.95405, 3.9081, 1.95405], [1.95405, 5.86215, 0.0], [0.0, 3.9081, 3.9081], [0.0, 5.86215, 5.86215], [1.95405, 3.9081, 5.86215], [1.95405, 5.86215, 3.9081], [0.0, 3.9081, 7.8162], [0.0, 5.86215, 9.77025], [1.95405, 3.9081, 9.77025], [1.95405, 5.86215, 7.8162], [0.0, 7.8162, 0.0], [0.0, 9.77025, 1.95405], [1.95405, 7.8162, 1.95405], [1.95405, 9.77025, 0.0], [0.0, 7.8162, 3.9081], [0.0, 9.77025, 5.86215], [1.95405, 7.8162, 5.86215], [1.95405, 9.77025, 3.9081], [0.0, 7.8162, 7.8162], [0.0, 9.77025, 9.77025], [1.95405, 7.8162, 9.77025], [1.95405, 9.77025, 7.8162], [3.9081, 0.0, 0.0], [3.9081, 1.95405, 1.95405], [5.86215, 0.0, 1.95405], [5.86215, 1.95405, 0.0], [3.9081, 0.0, 3.9081], [3.9081, 1.95405, 5.86215], [5.86215, 0.0, 5.86215], [5.86215, 1.95405, 3.9081], [3.9081, 0.0, 7.8162], [3.9081, 1.95405, 9.77025], [5.86215, 0.0, 9.77025], [5.86215, 1.95405, 7.8162], [3.9081, 3.9081, 0.0], [3.9081, 5.86215, 1.95405], [5.86215, 3.9081, 1.95405], [5.86215, 5.86215, 0.0], [3.9081, 3.9081, 3.9081], [3.9081, 5.86215, 5.86215], [5.86215, 3.9081, 5.86215], [5.86215, 5.86215, 3.9081], [3.9081, 3.9081, 7.8162], [3.9081, 5.86215, 9.77025], [5.86215, 3.9081, 9.77025], [5.86215, 5.86215, 7.8162], [3.9081, 7.8162, 0.0], [3.9081, 9.77025, 1.95405], [5.86215, 7.8162, 1.95405], [5.86215, 9.77025, 0.0], [3.9081, 7.8162, 3.9081], [3.9081, 9.77025, 5.86215], [5.86215, 7.8162, 5.86215], [5.86215, 9.77025, 3.9081], [3.9081, 7.8162, 7.8162], [3.9081, 9.77025, 9.77025], [5.86215, 7.8162, 9.77025], [5.86215, 9.77025, 7.8162], [7.8162, 0.0, 0.0], [7.8162, 1.95405, 1.95405], [9.77025, 0.0, 1.95405], [9.77025, 1.95405, 0.0], [7.8162, 0.0, 3.9081], [7.8162, 1.95405, 5.86215], [9.77025, 0.0, 5.86215], [9.77025, 1.95405, 3.9081], [7.8162, 0.0, 7.8162], [7.8162, 1.95405, 9.77025], [9.77025, 0.0, 9.77025], [9.77025, 1.95405, 7.8162], [7.8162, 3.9081, 0.0], [7.8162, 5.86215, 1.95405], [9.77025, 3.9081, 1.95405], [9.77025, 5.86215, 0.0], [7.8162, 3.9081, 3.9081], [7.8162, 5.86215, 5.86215], [9.77025, 3.9081, 5.86215], [9.77025, 5.86215, 3.9081], [7.8162, 3.9081, 7.8162], [7.8162, 5.86215, 9.77025], [9.77025, 3.9081, 9.77025], [9.77025, 5.86215, 7.8162], [7.8162, 7.8162, 0.0], [7.8162, 9.77025, 1.95405], [9.77025, 7.8162, 1.95405], [9.77025, 9.77025, 0.0], [7.8162, 7.8162, 3.9081], [7.8162, 9.77025, 5.86215], [9.77025, 7.8162, 5.86215], [9.77025, 9.77025, 3.9081], [7.8162, 7.8162, 7.8162], [7.8162, 9.77025, 9.77025], [9.77025, 7.8162, 9.77025], [9.77025, 9.77025, 7.8162]]}}, {"cell": "grain with one Sc", "site": "in place of one Pd, 12 neighbours at 2.76 Å and the next at 3.90", "energy_from_the_grain_eV": 0.0, "k_mesh": [6, 6, 6], "energy_eV": -749617.5207148605, "stress_GPa": [[-0.5171, -0.0, -0.0], [-0.0, -0.5171, -0.0], [-0.0, -0.0, -0.5171]], "total_site_moment_bohr_magnetons": 0.0, "start_made_by": "relaxation in the learned potential PET-OMat", "start_angstrom": {"symbols": ["Sc", "Pd", "Pd", "Pd", "Pd", "Pd", "Pd", "Pd", "Pd", "Pd", "Pd", "Pd", "Pd", "Pd", "Pd", "Pd", "Pd", "Pd", "Pd", "Pd", "Pd", "Pd", "Pd", "Pd", "Pd", "Pd", "Pd", "Pd", "Pd", "Pd", "Pd", "Pd", "Pd", "Pd", "Pd", "Pd", "Pd", "Pd", "Pd", "Pd", "Pd", "Pd", "Pd", "Pd", "Pd", "Pd", "Pd", "Pd", "Pd", "Pd", "Pd", "Pd", "Pd", "Pd", "Pd", "Pd", "Pd", "Pd", "Pd", "Pd", "Pd", "Pd", "Pd", "Pd", "Pd", "Pd", "Pd", "Pd", "Pd", "Pd", "Pd", "Pd", "Pd", "Pd", "Pd", "Pd", "Pd", "Pd", "Pd", "Pd", "Pd", "Pd", "Pd", "Pd", "Pd", "Pd", "Pd", "Pd", "Pd", "Pd", "Pd", "Pd", "Pd", "Pd", "Pd", "Pd", "Pd", "Pd", "Pd", "Pd", "Pd", "Pd", "Pd", "Pd", "Pd", "Pd", "Pd", "Pd"], "cell": [[11.7243, 0.0, 0.0], [0.0, 11.7243, 0.0], [0.0, 0.0, 11.7243]], "positions": [[0.001141, 0.002503, 0.005775], [0.001141, 1.956275, 1.959547], [1.954913, 0.002503, 1.959547], [1.954913, 1.956275, 0.005775], [0.001141, 0.002503, 3.909174], [0.001141, 1.956713, 5.867925], [1.955351, 0.002503, 5.867925], [1.954516, 1.955878, 3.914277], [0.001141, 0.002503, 7.826677], [0.001141, 1.956275, 9.776303], [1.954913, 0.002503, 9.776303], [1.954516, 1.955878, 7.821573], [0.001141, 3.905902, 0.005775], [0.001141, 5.864653, 1.959985], [1.954516, 3.911005, 1.95915], [1.955351, 5.864653, 0.005775], [0.001141, 3.922231, 3.925503], [0.001141, 5.864653, 5.867925], [1.95791, 3.91063, 5.867925], [1.95791, 5.864653, 3.913902], [0.001141, 3.922231, 7.810347], [0.001141, 5.864653, 9.775865], [1.954516, 3.911005, 9.776701], [1.95791, 5.864653, 7.821948], [0.001141, 7.823405, 0.005775], [0.001141, 9.773031, 1.959547], [1.954516, 7.818301, 1.95915], [1.954913, 9.773031, 0.005775], [0.001141, 7.807075, 3.925503], [0.001141, 9.772593, 5.867925], [1.95791, 7.818676, 5.867925], [1.954516, 9.773429, 3.914277], [0.001141, 7.807075, 7.810347], [0.001141, 9.773031, 9.776303], [1.954516, 7.818301, 9.776701], [1.954516, 9.773429, 7.821573], [3.90454, 0.002503, 0.005775], [3.909643, 1.955878, 1.95915], [5.863291, 0.002503, 1.959985], [5.863291, 1.956713, 0.005775], [3.92087, 0.002503, 3.925503], [3.909269, 1.959271, 5.867925], [5.863291, 0.002503, 5.867925], [5.863291, 1.959271, 3.913902], [3.92087, 0.002503, 7.810347], [3.909643, 1.955878, 9.776701], [5.863291, 0.002503, 9.775865], [5.863291, 1.959271, 7.821948], [3.92087, 3.922231, 0.005775], [3.909269, 5.864653, 1.962543], [5.863291, 3.91063, 1.962543], [5.863291, 5.864653, 0.005775], [3.907979, 3.909341, 3.912613], [3.910123, 5.864653, 5.867925], [5.863291, 3.911485, 5.867925], [5.863291, 5.864653, 3.914757], [3.907979, 3.909341, 7.823238], [3.909269, 5.864653, 9.773307], [5.863291, 3.91063, 9.773307], [5.863291, 5.864653, 7.821093], [3.92087, 7.807075, 0.005775], [3.909643, 9.773429, 1.95915], [5.863291, 7.818676, 1.962543], [5.863291, 9.772593, 0.005775], [3.907979, 7.819966, 3.912613], [3.909269, 9.770035, 5.867925], [5.863291, 7.817821, 5.867925], [5.863291, 9.770035, 3.913902], [3.907979, 7.819966, 7.823238], [3.909643, 9.773429, 9.776701], [5.863291, 7.818676, 9.773307], [5.863291, 9.770035, 7.821948], [7.822043, 0.002503, 0.005775], [7.81694, 1.955878, 1.95915], [9.77167, 0.002503, 1.959547], [9.77167, 1.956275, 0.005775], [7.805713, 0.002503, 3.925503], [7.817314, 1.959271, 5.867925], [9.771232, 0.002503, 5.867925], [9.772067, 1.955878, 3.914277], [7.805713, 0.002503, 7.810347], [7.81694, 1.955878, 9.776701], [9.77167, 0.002503, 9.776303], [9.772067, 1.955878, 7.821573], [7.805713, 3.922231, 0.005775], [7.817314, 5.864653, 1.962543], [9.772067, 3.911005, 1.95915], [9.771232, 5.864653, 0.005775], [7.818604, 3.909341, 3.912613], [7.816459, 5.864653, 5.867925], [9.768673, 3.91063, 5.867925], [9.768673, 5.864653, 3.913902], [7.818604, 3.909341, 7.823238], [7.817314, 5.864653, 9.773307], [9.772067, 3.911005, 9.776701], [9.768673, 5.864653, 7.821948], [7.805713, 7.807075, 0.005775], [7.81694, 9.773429, 1.95915], [9.772067, 7.818301, 1.95915], [9.77167, 9.773031, 0.005775], [7.818604, 7.819966, 3.912613], [7.817314, 9.770035, 5.867925], [9.768673, 7.818676, 5.867925], [9.772067, 9.773429, 3.914277], [7.818604, 7.819966, 7.823238], [7.81694, 9.773429, 9.776701], [9.772067, 7.818301, 9.776701], [9.772067, 9.773429, 7.821573]]}, "relaxed_by_dft_angstrom": {"symbols": ["Sc", "Pd", "Pd", "Pd", "Pd", "Pd", "Pd", "Pd", "Pd", "Pd", "Pd", "Pd", "Pd", "Pd", "Pd", "Pd", "Pd", "Pd", "Pd", "Pd", "Pd", "Pd", "Pd", "Pd", "Pd", "Pd", "Pd", "Pd", "Pd", "Pd", "Pd", "Pd", "Pd", "Pd", "Pd", "Pd", "Pd", "Pd", "Pd", "Pd", "Pd", "Pd", "Pd", "Pd", "Pd", "Pd", "Pd", "Pd", "Pd", "Pd", "Pd", "Pd", "Pd", "Pd", "Pd", "Pd", "Pd", "Pd", "Pd", "Pd", "Pd", "Pd", "Pd", "Pd", "Pd", "Pd", "Pd", "Pd", "Pd", "Pd", "Pd", "Pd", "Pd", "Pd", "Pd", "Pd", "Pd", "Pd", "Pd", "Pd", "Pd", "Pd", "Pd", "Pd", "Pd", "Pd", "Pd", "Pd", "Pd", "Pd", "Pd", "Pd", "Pd", "Pd", "Pd", "Pd", "Pd", "Pd", "Pd", "Pd", "Pd", "Pd", "Pd", "Pd", "Pd", "Pd", "Pd", "Pd"], "cell": [[11.7243, 0.0, 0.0], [0.0, 11.7243, 0.0], [0.0, 0.0, 11.7243]], "positions": [[0.001141, 0.002503, 0.005775], [0.001141, 1.956275, 1.959547], [1.954913, 0.002503, 1.959547], [1.954913, 1.956275, 0.005775], [0.001141, 0.002503, 3.909174], [0.001141, 1.956713, 5.867925], [1.955351, 0.002503, 5.867925], [1.954516, 1.955878, 3.914277], [0.001141, 0.002503, 7.826677], [0.001141, 1.956275, 9.776303], [1.954913, 0.002503, 9.776303], [1.954516, 1.955878, 7.821573], [0.001141, 3.905902, 0.005775], [0.001141, 5.864653, 1.959985], [1.954516, 3.911005, 1.95915], [1.955351, 5.864653, 0.005775], [0.001141, 3.922231, 3.925503], [0.001141, 5.864653, 5.867925], [1.957909, 3.91063, 5.867925], [1.957909, 5.864653, 3.913902], [0.001141, 3.922231, 7.810347], [0.001141, 5.864653, 9.775865], [1.954516, 3.911005, 9.776701], [1.957909, 5.864653, 7.821948], [0.001141, 7.823405, 0.005775], [0.001141, 9.773031, 1.959547], [1.954516, 7.818301, 1.95915], [1.954913, 9.773031, 0.005775], [0.001141, 7.807075, 3.925503], [0.001141, 9.772593, 5.867925], [1.957909, 7.818676, 5.867925], [1.954516, 9.773429, 3.914277], [0.001141, 7.807075, 7.810347], [0.001141, 9.773031, 9.776303], [1.954516, 7.818301, 9.776701], [1.954516, 9.773429, 7.821573], [3.90454, 0.002503, 0.005775], [3.909643, 1.955878, 1.95915], [5.863291, 0.002503, 1.959985], [5.863291, 1.956713, 0.005775], [3.920869, 0.002503, 3.925503], [3.909268, 1.959271, 5.867925], [5.863291, 0.002503, 5.867925], [5.863291, 1.959271, 3.913902], [3.920869, 0.002503, 7.810347], [3.909643, 1.955878, 9.776701], [5.863291, 0.002503, 9.775865], [5.863291, 1.959271, 7.821948], [3.920869, 3.922231, 0.005775], [3.909268, 5.864653, 1.962543], [5.863291, 3.91063, 1.962543], [5.863291, 5.864653, 0.005775], [3.907979, 3.909341, 3.912613], [3.910123, 5.864653, 5.867925], [5.863291, 3.911485, 5.867925], [5.863291, 5.864653, 3.914757], [3.907979, 3.909341, 7.823238], [3.909268, 5.864653, 9.773307], [5.863291, 3.91063, 9.773307], [5.863291, 5.864653, 7.821093], [3.920869, 7.807075, 0.005775], [3.909643, 9.773429, 1.95915], [5.863291, 7.818676, 1.962543], [5.863291, 9.772593, 0.005775], [3.907979, 7.819966, 3.912613], [3.909268, 9.770035, 5.867925], [5.863291, 7.817821, 5.867925], [5.863291, 9.770035, 3.913902], [3.907979, 7.819966, 7.823238], [3.909643, 9.773429, 9.776701], [5.863291, 7.818676, 9.773307], [5.863291, 9.770035, 7.821948], [7.822043, 0.002503, 0.005775], [7.816939, 1.955878, 1.95915], [9.771669, 0.002503, 1.959547], [9.771669, 1.956275, 0.005775], [7.805713, 0.002503, 3.925503], [7.817314, 1.959271, 5.867925], [9.771231, 0.002503, 5.867925], [9.772067, 1.955878, 3.914277], [7.805713, 0.002503, 7.810347], [7.816939, 1.955878, 9.776701], [9.771669, 0.002503, 9.776303], [9.772067, 1.955878, 7.821573], [7.805713, 3.922231, 0.005775], [7.817314, 5.864653, 1.962543], [9.772067, 3.911005, 1.95915], [9.771231, 5.864653, 0.005775], [7.818604, 3.909341, 3.912613], [7.816459, 5.864653, 5.867925], [9.768673, 3.91063, 5.867925], [9.768673, 5.864653, 3.913902], [7.818604, 3.909341, 7.823238], [7.817314, 5.864653, 9.773307], [9.772067, 3.911005, 9.776701], [9.768673, 5.864653, 7.821948], [7.805713, 7.807075, 0.005775], [7.816939, 9.773429, 1.95915], [9.772067, 7.818301, 1.95915], [9.771669, 9.773031, 0.005775], [7.818604, 7.819966, 3.912613], [7.817314, 9.770035, 5.867925], [9.768673, 7.818676, 5.867925], [9.772067, 9.773429, 3.914277], [7.818604, 7.819966, 7.823238], [7.816939, 9.773429, 9.776701], [9.772067, 7.818301, 9.776701], [9.772067, 9.773429, 7.821573]]}}, {"cell": "clean Σ5(210) tilt boundary", "k_mesh": [4, 4, 2], "energy_eV": -614736.0621304845, "stress_GPa": [[2.4553, -0.009, 0.0613], [-0.009, 2.2455, 0.0176], [0.0613, 0.0176, -0.5007]], "total_site_moment_bohr_magnetons": 0.0, "start_made_by": "relaxation in the learned potential PET-OMat", "start_angstrom": {"symbols": ["Pd", "Pd", "Pd", "Pd", "Pd", "Pd", "Pd", "Pd", "Pd", "Pd", "Pd", "Pd", "Pd", "Pd", "Pd", "Pd", "Pd", "Pd", "Pd", "Pd", "Pd", "Pd", "Pd", "Pd", "Pd", "Pd", "Pd", "Pd", "Pd", "Pd", "Pd", "Pd", "Pd", "Pd", "Pd", "Pd", "Pd", "Pd", "Pd", "Pd", "Pd", "Pd", "Pd", "Pd", "Pd", "Pd", "Pd", "Pd", "Pd", "Pd", "Pd", "Pd", "Pd", "Pd", "Pd", "Pd", "Pd", "Pd", "Pd", "Pd", "Pd", "Pd", "Pd", "Pd", "Pd", "Pd", "Pd", "Pd", "Pd", "Pd", "Pd", "Pd", "Pd", "Pd", "Pd", "Pd", "Pd", "Pd", "Pd", "Pd", "Pd", "Pd", "Pd", "Pd", "Pd", "Pd", "Pd", "Pd"], "cell": [[7.8162, 0.0, 0.0], [0.0, 8.738777, 0.0], [-1.921483, 1.092347, 19.982565]], "positions": [[0.003328, 1.117722, 15.437052], [1.962753, 2.862383, 16.657819], [0.008077, 4.580934, 17.268816], [0.009167, 1.916829, 18.228467], [1.964155, 3.718393, 19.146506], [5.872721, 1.090583, 19.993841], [1.932519, 1.739813, 0.858611], [3.887507, 3.541377, 1.77665], [3.888597, 0.877273, 2.736301], [1.933921, 2.595823, 3.347298], [1.939297, 8.709873, 4.568064], [1.952086, 2.765202, 14.203869], [3.906492, 4.481781, 13.620165], [-0.002989, 1.815455, 12.638717], [1.949822, 3.610019, 11.7161], [1.949211, 0.979267, 10.899016], [-0.005713, 2.729103, 10.002558], [1.947464, 4.47894, 9.1061], [1.946852, 1.848188, 8.289016], [3.899663, 3.642751, 7.3664], [-0.009818, 0.976425, 6.384951], [1.944588, 2.693004, 5.801248], [1.957378, 5.48711, 15.437052], [3.916803, 7.231772, 16.657819], [1.962127, 8.950322, 17.268816], [1.963217, 6.286218, 18.228467], [3.918205, 8.087782, 19.146506], [0.010571, 5.459971, 19.993841], [3.886569, 6.109202, 0.858611], [5.841557, 7.910766, 1.77665], [5.842647, 5.246661, 2.736301], [3.887971, 6.965212, 3.347298], [3.893347, 4.340485, 4.568064], [3.906136, 7.134591, 14.203869], [5.860542, 8.85117, 13.620165], [1.951061, 6.184844, 12.638717], [3.903872, 7.979407, 11.7161], [3.903261, 5.348656, 10.899016], [1.948337, 7.098492, 10.002558], [3.901514, 8.848328, 9.1061], [3.900902, 6.217576, 8.289016], [5.853713, 8.01214, 7.3664], [1.944232, 5.345814, 6.384951], [3.898638, 7.062393, 5.801248], [3.911428, 1.117722, 15.437052], [5.870853, 2.862383, 16.657819], [3.916177, 4.580934, 17.268816], [3.917267, 1.916829, 18.228467], [5.872255, 3.718393, 19.146506], [1.964621, 1.090583, 19.993841], [5.840619, 1.739813, 0.858611], [-0.020593, 3.541377, 1.77665], [-0.019503, 0.877273, 2.736301], [5.842021, 2.595823, 3.347298], [5.847397, 8.709873, 4.568064], [5.860186, 2.765202, 14.203869], [-0.001608, 4.481781, 13.620165], [3.905111, 1.815455, 12.638717], [5.857922, 3.610019, 11.7161], [5.857311, 0.979267, 10.899016], [3.902387, 2.729103, 10.002558], [5.855564, 4.47894, 9.1061], [5.854952, 1.848188, 8.289016], [-0.008437, 3.642751, 7.3664], [3.898282, 0.976425, 6.384951], [5.852688, 2.693004, 5.801248], [5.865478, 5.48711, 15.437052], [0.008703, 7.231772, 16.657819], [5.870227, 8.950322, 17.268816], [5.871317, 6.286218, 18.228467], [0.010105, 8.087782, 19.146506], [3.918671, 5.459971, 19.993841], [-0.021531, 6.109202, 0.858611], [1.933457, 7.910766, 1.77665], [1.934547, 5.246661, 2.736301], [-0.020129, 6.965212, 3.347298], [-0.014753, 4.340485, 4.568064], [-0.001964, 7.134591, 14.203869], [1.952442, 8.85117, 13.620165], [5.859161, 6.184844, 12.638717], [-0.004228, 7.979407, 11.7161], [-0.004839, 5.348656, 10.899016], [5.856437, 7.098492, 10.002558], [-0.006586, 8.848328, 9.1061], [-0.007198, 6.217576, 8.289016], [1.945613, 8.01214, 7.3664], [5.852332, 5.345814, 6.384951], [-0.009462, 7.062393, 5.801248]]}, "relaxed_by_dft_angstrom": {"symbols": ["Pd", "Pd", "Pd", "Pd", "Pd", "Pd", "Pd", "Pd", "Pd", "Pd", "Pd", "Pd", "Pd", "Pd", "Pd", "Pd", "Pd", "Pd", "Pd", "Pd", "Pd", "Pd", "Pd", "Pd", "Pd", "Pd", "Pd", "Pd", "Pd", "Pd", "Pd", "Pd", "Pd", "Pd", "Pd", "Pd", "Pd", "Pd", "Pd", "Pd", "Pd", "Pd", "Pd", "Pd", "Pd", "Pd", "Pd", "Pd", "Pd", "Pd", "Pd", "Pd", "Pd", "Pd", "Pd", "Pd", "Pd", "Pd", "Pd", "Pd", "Pd", "Pd", "Pd", "Pd", "Pd", "Pd", "Pd", "Pd", "Pd", "Pd", "Pd", "Pd", "Pd", "Pd", "Pd", "Pd", "Pd", "Pd", "Pd", "Pd", "Pd", "Pd", "Pd", "Pd", "Pd", "Pd", "Pd", "Pd"], "cell": [[7.8162, 0.0, 0.0], [0.0, 8.738777, 0.0], [-1.921483, 1.092347, 19.982565]], "positions": [[0.003328, 1.117722, 15.437052], [1.962753, 2.862383, 16.657819], [0.008077, 4.580934, 17.268816], [0.009167, 1.916829, 18.228467], [1.964155, 3.718393, 19.146506], [5.872721, 1.090583, 19.993841], [1.932519, 1.739813, 0.858611], [3.887507, 3.541377, 1.77665], [3.888597, 0.877273, 2.736301], [1.933921, 2.595823, 3.347298], [1.939297, 8.709873, 4.568064], [1.952086, 2.765202, 14.203869], [3.906492, 4.481781, 13.620165], [-0.002989, 1.815455, 12.638717], [1.949822, 3.610019, 11.7161], [1.949211, 0.979267, 10.899016], [-0.005713, 2.729103, 10.002558], [1.947464, 4.47894, 9.1061], [1.946852, 1.848188, 8.289016], [3.899663, 3.642751, 7.3664], [-0.009818, 0.976425, 6.384951], [1.944588, 2.693004, 5.801248], [1.957378, 5.48711, 15.437052], [3.916803, 7.231772, 16.657819], [1.962127, 8.950322, 17.268816], [1.963217, 6.286218, 18.228467], [3.918205, 8.087782, 19.146506], [0.010571, 5.459971, 19.993841], [3.886569, 6.109202, 0.858611], [5.841557, 7.910766, 1.77665], [5.842647, 5.246661, 2.736301], [3.887971, 6.965212, 3.347298], [3.893347, 4.340485, 4.568064], [3.906136, 7.134591, 14.203869], [5.860542, 8.85117, 13.620165], [1.951061, 6.184844, 12.638717], [3.903872, 7.979407, 11.7161], [3.903261, 5.348656, 10.899016], [1.948337, 7.098492, 10.002558], [3.901514, 8.848328, 9.1061], [3.900902, 6.217576, 8.289016], [5.853713, 8.01214, 7.3664], [1.944232, 5.345814, 6.384951], [3.898638, 7.062393, 5.801248], [3.911428, 1.117722, 15.437052], [5.870853, 2.862383, 16.657819], [3.916177, 4.580934, 17.268816], [3.917267, 1.916829, 18.228467], [5.872255, 3.718393, 19.146506], [1.964621, 1.090583, 19.993841], [5.840619, 1.739813, 0.858611], [-0.020593, 3.541377, 1.77665], [-0.019503, 0.877273, 2.736301], [5.842021, 2.595823, 3.347298], [5.847397, 8.709873, 4.568064], [5.860186, 2.765202, 14.203869], [-0.001608, 4.481781, 13.620165], [3.905111, 1.815455, 12.638717], [5.857922, 3.610019, 11.7161], [5.857311, 0.979267, 10.899016], [3.902387, 2.729103, 10.002558], [5.855564, 4.47894, 9.1061], [5.854952, 1.848188, 8.289016], [-0.008437, 3.642751, 7.3664], [3.898282, 0.976425, 6.384951], [5.852688, 2.693004, 5.801248], [5.865478, 5.48711, 15.437052], [0.008703, 7.231772, 16.657819], [5.870227, 8.950322, 17.268816], [5.871317, 6.286218, 18.228467], [0.010105, 8.087782, 19.146506], [3.918671, 5.459971, 19.993841], [-0.021531, 6.109202, 0.858611], [1.933457, 7.910766, 1.77665], [1.934547, 5.246661, 2.736301], [-0.020129, 6.965212, 3.347298], [-0.014753, 4.340485, 4.568064], [-0.001964, 7.134591, 14.203869], [1.952442, 8.85117, 13.620165], [5.859161, 6.184844, 12.638717], [-0.004228, 7.979407, 11.7161], [-0.004839, 5.348656, 10.899016], [5.856437, 7.098492, 10.002558], [-0.006586, 8.848328, 9.1061], [-0.007198, 6.217576, 8.289016], [1.945613, 8.01214, 7.3664], [5.852332, 5.345814, 6.384951], [-0.009462, 7.062393, 5.801248]]}}, {"cell": "Σ5(210) tilt boundary with one Sc", "site": "in place of one Pd, 0.2 Å from site 5, 11 neighbours at 2.67–2.99 Å and the next at 3.45", "energy_from_the_grain_eV": -0.122, "k_mesh": [4, 4, 2], "energy_eV": -609894.8974854683, "stress_GPa": [[1.969, -0.008, 0.0603], [-0.008, 1.8296, 0.0422], [0.0603, 0.0422, -0.5956]], "total_site_moment_bohr_magnetons": 0.0, "start_made_by": "relaxation in the learned potential PET-OMat", "start_angstrom": {"symbols": ["Pd", "Pd", "Pd", "Pd", "Pd", "Pd", "Pd", "Pd", "Pd", "Pd", "Pd", "Pd", "Pd", "Pd", "Pd", "Pd", "Pd", "Pd", "Pd", "Pd", "Pd", "Pd", "Pd", "Pd", "Pd", "Pd", "Pd", "Pd", "Pd", "Pd", "Pd", "Pd", "Pd", "Pd", "Pd", "Pd", "Pd", "Pd", "Pd", "Pd", "Pd", "Pd", "Pd", "Pd", "Pd", "Pd", "Pd", "Pd", "Pd", "Pd", "Pd", "Pd", "Pd", "Pd", "Pd", "Pd", "Pd", "Pd", "Pd", "Pd", "Pd", "Pd", "Pd", "Pd", "Pd", "Pd", "Pd", "Pd", "Sc", "Pd", "Pd", "Pd", "Pd", "Pd", "Pd", "Pd", "Pd", "Pd", "Pd", "Pd", "Pd", "Pd", "Pd", "Pd", "Pd", "Pd", "Pd", "Pd"], "cell": [[7.8162, 0.0, 0.0], [0.0, 8.738777, 0.0], [-1.921483, 1.092347, 19.982565]], "positions": [[0.033732, 1.106084, 15.452439], [1.961627, 2.802023, 16.666669], [0.006022, 4.517712, 17.283967], [0.004011, 1.847848, 18.231779], [1.96407, 3.664562, 19.170715], [5.872272, 1.008901, 19.971521], [1.928279, 1.666497, 0.868688], [3.887605, 3.471623, 1.794265], [3.888573, 0.806382, 2.727677], [1.936998, 2.527514, 3.361022], [1.942912, 8.697625, 4.571668], [1.951758, 2.850597, 14.196105], [3.929011, 4.548332, 13.604475], [-0.006539, 1.877045, 12.652216], [1.950491, 3.672095, 11.71313], [1.949675, 1.044712, 10.901472], [-0.008312, 2.791182, 10.009184], [1.948336, 4.540282, 9.109731], [1.947288, 1.90925, 8.295755], [3.899374, 3.702795, 7.37325], [-0.010024, 1.035584, 6.375708], [1.943393, 2.749463, 5.808919], [1.956911, 5.423748, 15.421754], [3.875734, 7.153741, 16.664668], [1.96208, 8.889301, 17.29431], [1.961782, 6.216054, 18.275422], [3.923433, 8.020368, 19.153218], [-0.002169, 5.393696, 20.020093], [3.886003, 6.036211, 0.89206], [5.846813, 7.838031, 1.783223], [5.846121, 5.180312, 2.756548], [3.887775, 6.90346, 3.365509], [3.892804, 4.329923, 4.576923], [3.893531, 7.196207, 14.200788], [5.861256, 8.912262, 13.66123], [1.951364, 6.2422, 12.638015], [3.908269, 8.046184, 11.714771], [3.906147, 5.414579, 10.898146], [1.948995, 7.163004, 10.005364], [3.902908, 8.911956, 9.106688], [3.900429, 6.277444, 8.29452], [5.854145, 8.074301, 7.37023], [1.944243, 5.404625, 6.381492], [3.897289, 7.120251, 5.812308], [3.880737, 1.107988, 15.45114], [5.870028, 2.804118, 16.672386], [3.917518, 4.517258, 17.285075], [3.921096, 1.847828, 18.231812], [5.872089, 3.635816, 19.161752], [1.965113, 1.018988, 19.99864], [5.84517, 1.666555, 0.869176], [-0.020857, 3.471958, 1.798512], [-0.019428, 0.811381, 2.749155], [5.838629, 2.527231, 3.361573], [5.843771, 8.696111, 4.570886], [5.859828, 2.823039, 14.216232], [-0.023968, 4.547665, 13.605185], [3.908906, 1.876951, 12.652425], [5.858557, 3.673848, 11.720121], [5.857832, 1.042277, 10.908163], [3.906499, 2.790949, 10.009348], [5.856158, 4.541452, 9.106873], [5.855693, 1.908591, 8.294078], [-0.008019, 3.702157, 7.374081], [3.898276, 1.036542, 6.379752], [5.85182, 2.749818, 5.808876], [5.865234, 5.559741, 15.453947], [0.04725, 7.156101, 16.664448], [5.868389, 8.863745, 17.14556], [5.870846, 6.229261, 18.237103], [0.004808, 8.020915, 19.152962], [3.931324, 5.394048, 20.020202], [-0.021271, 6.047149, 0.870646], [1.927456, 7.838659, 1.783274], [1.930938, 5.180847, 2.756109], [-0.020587, 6.903076, 3.36632], [-0.014282, 4.326047, 4.578012], [0.010256, 7.194871, 14.200503], [1.951664, 8.919029, 13.597829], [5.8594, 6.262539, 12.639793], [-0.007473, 8.046111, 11.714706], [-0.006373, 5.414183, 10.898418], [5.857547, 7.163216, 10.001216], [-0.007019, 8.912169, 9.10609], [-0.005639, 6.277362, 8.294245], [1.945202, 8.075119, 7.372258], [5.852492, 5.40475, 6.381316], [-0.009733, 7.119402, 5.811628]]}, "relaxed_by_dft_angstrom": {"symbols": ["Pd", "Pd", "Pd", "Pd", "Pd", "Pd", "Pd", "Pd", "Pd", "Pd", "Pd", "Pd", "Pd", "Pd", "Pd", "Pd", "Pd", "Pd", "Pd", "Pd", "Pd", "Pd", "Pd", "Pd", "Pd", "Pd", "Pd", "Pd", "Pd", "Pd", "Pd", "Pd", "Pd", "Pd", "Pd", "Pd", "Pd", "Pd", "Pd", "Pd", "Pd", "Pd", "Pd", "Pd", "Pd", "Pd", "Pd", "Pd", "Pd", "Pd", "Pd", "Pd", "Pd", "Pd", "Pd", "Pd", "Pd", "Pd", "Pd", "Pd", "Pd", "Pd", "Pd", "Pd", "Pd", "Pd", "Pd", "Pd", "Sc", "Pd", "Pd", "Pd", "Pd", "Pd", "Pd", "Pd", "Pd", "Pd", "Pd", "Pd", "Pd", "Pd", "Pd", "Pd", "Pd", "Pd", "Pd", "Pd"], "cell": [[7.8162, 0.0, 0.0], [0.0, 8.738777, 0.0], [-1.921483, 1.092347, 19.982565]], "positions": [[0.035419, 1.107962, 15.450223], [1.961821, 2.794848, 16.667384], [0.009864, 4.520995, 17.292229], [-0.002943, 1.843862, 18.225841], [1.963643, 3.665308, 19.168274], [5.872168, 1.006074, 19.972266], [1.925893, 1.664306, 0.860847], [3.88725, 3.468295, 1.795809], [3.889005, 0.802914, 2.725963], [1.934118, 2.51825, 3.358082], [1.944543, 8.697221, 4.569306], [1.951556, 2.847676, 14.186863], [3.928521, 4.546023, 13.613874], [-0.007284, 1.870248, 12.649627], [1.949335, 3.668739, 11.706113], [1.949388, 1.038151, 10.904855], [-0.009047, 2.791914, 10.009092], [1.947916, 4.55152, 9.106242], [1.94701, 1.919854, 8.299338], [3.900766, 3.710933, 7.375553], [-0.008206, 1.040479, 6.365535], [1.944985, 2.75515, 5.811624], [1.956717, 5.403996, 15.427444], [3.877862, 7.157385, 16.663645], [1.961426, 8.887597, 17.298605], [1.962702, 6.224946, 18.281577], [3.921906, 8.02267, 19.152255], [-0.001622, 5.39654, 20.022073], [3.886272, 6.037716, 0.897888], [5.847981, 7.836847, 1.785392], [5.845099, 5.175789, 2.764565], [3.888021, 6.898324, 3.369248], [3.894301, 4.32233, 4.576133], [3.897176, 7.193596, 14.201184], [5.86044, 8.910065, 13.666983], [1.950684, 6.235923, 12.641721], [3.904791, 8.038336, 11.713478], [3.907036, 5.406766, 10.901867], [1.948216, 7.162437, 10.006945], [3.902801, 8.921647, 9.104611], [3.901245, 6.287169, 8.298687], [5.854942, 8.082897, 7.373804], [1.945413, 5.408915, 6.368469], [3.899112, 7.127561, 5.818474], [3.878325, 1.108317, 15.450005], [5.870564, 2.813719, 16.670418], [3.913362, 4.520654, 17.291736], [3.928253, 1.843629, 18.225325], [5.871825, 3.645517, 19.159891], [1.964165, 1.020703, 19.997206], [5.846576, 1.664102, 0.860557], [-0.020512, 3.472329, 1.798904], [-0.019515, 0.804315, 2.749837], [5.84138, 2.519047, 3.357251], [5.844096, 8.697632, 4.569243], [5.858973, 2.817545, 14.209419], [-0.024726, 4.545931, 13.614178], [3.908601, 1.869907, 12.649468], [5.85807, 3.666276, 11.717572], [5.857131, 1.033399, 10.910466], [3.906164, 2.791976, 10.00916], [5.855931, 4.55211, 9.104116], [5.856059, 1.919016, 8.296963], [-0.008271, 3.710983, 7.375943], [3.898399, 1.041262, 6.369722], [5.85398, 2.753428, 5.810304], [5.864623, 5.542236, 15.458349], [0.046051, 7.157354, 16.663758], [5.869137, 8.871416, 17.113687], [5.870535, 6.243628, 18.239331], [0.005377, 8.022576, 19.152415], [3.930061, 5.396301, 20.022053], [-0.021808, 6.044666, 0.874427], [1.92687, 7.836983, 1.785428], [1.932908, 5.175472, 2.7647], [-0.020147, 6.895118, 3.366028], [-0.013537, 4.324169, 4.578263], [0.005261, 7.193343, 14.201387], [1.951777, 8.912849, 13.610062], [5.858723, 6.255011, 12.641096], [-0.005599, 8.038826, 11.71366], [-0.00867, 5.407302, 10.901586], [5.856857, 7.165146, 10.004081], [-0.0071, 8.921729, 9.104565], [-0.006314, 6.287081, 8.297397], [1.945588, 8.083032, 7.376093], [5.852925, 5.409, 6.367597], [-0.008302, 7.127618, 5.815828]]}}, {"cell": "Σ5(210) tilt boundary with one Sc", "site": "in place of one Pd, 0.0 Å from site 4, 12 neighbours at 2.81–2.97 Å and the next at 3.84", "energy_from_the_grain_eV": -0.034, "k_mesh": [4, 4, 2], "energy_eV": -609894.8075037032, "stress_GPa": [[1.993, -0.0077, 0.0563], [-0.0077, 1.9037, -0.0012], [0.0563, -0.0012, -0.8087]], "total_site_moment_bohr_magnetons": 0.0, "start_made_by": "relaxation in the learned potential PET-OMat", "start_angstrom": {"symbols": ["Pd", "Pd", "Pd", "Pd", "Pd", "Pd", "Pd", "Pd", "Pd", "Pd", "Pd", "Pd", "Pd", "Pd", "Pd", "Pd", "Pd", "Pd", "Pd", "Pd", "Pd", "Pd", "Pd", "Pd", "Pd", "Pd", "Pd", "Pd", "Pd", "Pd", "Pd", "Pd", "Pd", "Pd", "Pd", "Pd", "Pd", "Pd", "Pd", "Pd", "Pd", "Pd", "Pd", "Pd", "Pd", "Pd", "Pd", "Pd", "Pd", "Pd", "Pd", "Pd", "Pd", "Pd", "Pd", "Pd", "Pd", "Pd", "Pd", "Pd", "Pd", "Pd", "Pd", "Pd", "Pd", "Pd", "Sc", "Pd", "Pd", "Pd", "Pd", "Pd", "Pd", "Pd", "Pd", "Pd", "Pd", "Pd", "Pd", "Pd", "Pd", "Pd", "Pd", "Pd", "Pd", "Pd", "Pd", "Pd"], "cell": [[7.8162, 0.0, 0.0], [0.0, 8.738777, 0.0], [-1.921483, 1.092347, 19.982565]], "positions": [[-0.006798, 1.105512, 15.443004], [1.963552, 2.860427, 16.670496], [-0.003703, 4.56921, 17.275296], [0.005136, 1.908439, 18.244037], [1.963845, 3.693418, 19.180338], [5.873409, 1.07346, 20.00259], [1.923019, 1.72176, 0.878832], [3.88707, 3.527475, 1.792455], [3.888469, 0.864667, 2.743213], [1.934886, 2.584041, 3.360815], [1.940512, 8.713319, 4.57327], [1.951143, 2.790332, 14.208664], [3.914162, 4.501725, 13.620779], [-0.0079, 1.83998, 12.638343], [1.949631, 3.619378, 11.6997], [1.949449, 0.996106, 10.895422], [-0.012287, 2.743844, 9.997973], [1.947631, 4.496295, 9.103327], [1.947232, 1.865962, 8.292905], [3.900847, 3.663872, 7.368608], [-0.009015, 0.998329, 6.382692], [1.94481, 2.714464, 5.810644], [1.956727, 5.489761, 15.442539], [3.894571, 7.21367, 16.674673], [1.960798, 8.966825, 17.288572], [1.96278, 6.260764, 18.247542], [3.920458, 8.072144, 19.158553], [0.008228, 5.442692, 20.008069], [3.887038, 6.092932, 0.86758], [5.843998, 7.894484, 1.787897], [5.842997, 5.234461, 2.747339], [3.888903, 6.953402, 3.353743], [3.893042, 4.344522, 4.574597], [3.884684, 7.148403, 14.196289], [5.859485, 8.840883, 13.626997], [1.950747, 6.195686, 12.63037], [3.907265, 7.997792, 11.715123], [3.906678, 5.364243, 10.895175], [1.948772, 7.114869, 10.005108], [3.902794, 8.86545, 9.104925], [3.90096, 6.236438, 8.288674], [5.852939, 8.033995, 7.362623], [1.944238, 5.367167, 6.385331], [3.896403, 7.082638, 5.804475], [3.920382, 1.102683, 15.443647], [5.869066, 2.832395, 16.675982], [3.92686, 4.569868, 17.277424], [3.920272, 1.907915, 18.24478], [5.872714, 3.708788, 19.155799], [1.964939, 1.07474, 20.010966], [5.850869, 1.721862, 0.878188], [-0.020226, 3.528544, 1.793633], [-0.01912, 0.863851, 2.74917], [5.841358, 2.583688, 3.359304], [5.845975, 8.713588, 4.57289], [5.858922, 2.766788, 14.204542], [-0.010768, 4.502282, 13.621728], [3.909417, 1.840601, 12.637803], [5.858205, 3.631808, 11.720908], [5.857715, 0.995975, 10.900257], [3.909937, 2.744291, 9.997986], [5.856061, 4.49804, 9.102334], [5.85527, 1.864328, 8.288983], [-0.008945, 3.663901, 7.368369], [3.897959, 0.99796, 6.3828], [5.852378, 2.71456, 5.808421], [5.863802, 5.453227, 15.442706], [0.028756, 7.21358, 16.675552], [5.869338, 8.906613, 17.269539], [5.870426, 6.270509, 18.230795], [0.008158, 8.072795, 19.158702], [3.921823, 5.442505, 20.009185], [-0.021175, 6.095916, 0.878254], [1.931605, 7.894215, 1.788605], [1.934651, 5.234899, 2.747217], [-0.020296, 6.951868, 3.362443], [-0.014468, 4.342753, 4.575473], [0.018159, 7.149585, 14.196467], [1.952703, 8.900724, 13.609343], [5.859108, 6.200077, 12.649972], [-0.007422, 7.997586, 11.714893], [-0.007805, 5.364425, 10.895454], [5.85654, 7.119194, 9.994747], [-0.00657, 8.865346, 9.104302], [-0.006507, 6.2367, 8.289269], [1.947207, 8.033408, 7.370024], [5.852876, 5.368765, 6.381772], [-0.007424, 7.084447, 5.809283]]}, "relaxed_by_dft_angstrom": {"symbols": ["Pd", "Pd", "Pd", "Pd", "Pd", "Pd", "Pd", "Pd", "Pd", "Pd", "Pd", "Pd", "Pd", "Pd", "Pd", "Pd", "Pd", "Pd", "Pd", "Pd", "Pd", "Pd", "Pd", "Pd", "Pd", "Pd", "Pd", "Pd", "Pd", "Pd", "Pd", "Pd", "Pd", "Pd", "Pd", "Pd", "Pd", "Pd", "Pd", "Pd", "Pd", "Pd", "Pd", "Pd", "Pd", "Pd", "Pd", "Pd", "Pd", "Pd", "Pd", "Pd", "Pd", "Pd", "Pd", "Pd", "Pd", "Pd", "Pd", "Pd", "Pd", "Pd", "Pd", "Pd", "Pd", "Pd", "Sc", "Pd", "Pd", "Pd", "Pd", "Pd", "Pd", "Pd", "Pd", "Pd", "Pd", "Pd", "Pd", "Pd", "Pd", "Pd", "Pd", "Pd", "Pd", "Pd", "Pd", "Pd"], "cell": [[7.8162, 0.0, 0.0], [0.0, 8.738777, 0.0], [-1.921483, 1.092347, 19.982565]], "positions": [[0.001448, 1.10531, 15.445741], [1.962517, 2.85853, 16.672228], [-0.003174, 4.567391, 17.266655], [0.003853, 1.909887, 18.24747], [1.963645, 3.692747, 19.18012], [5.872468, 1.072884, 20.0045], [1.921597, 1.72114, 0.879843], [3.887622, 3.523685, 1.791199], [3.888886, 0.860429, 2.755571], [1.933134, 2.579444, 3.360213], [1.941016, 8.710769, 4.57379], [1.950679, 2.789719, 14.203199], [3.91455, 4.500226, 13.636022], [-0.008108, 1.836854, 12.63502], [1.949637, 3.611935, 11.694848], [1.948916, 0.989006, 10.892728], [-0.013761, 2.744645, 9.996951], [1.947887, 4.503692, 9.101738], [1.947796, 1.874676, 8.29357], [3.902193, 3.671995, 7.369633], [-0.008265, 1.002642, 6.369396], [1.945379, 2.721256, 5.814927], [1.956356, 5.480907, 15.440513], [3.892097, 7.216685, 16.6726], [1.961657, 8.968193, 17.300458], [1.962879, 6.254427, 18.243675], [3.920883, 8.07251, 19.157993], [0.006705, 5.440874, 20.004465], [3.886875, 6.090627, 0.864791], [5.84396, 7.893468, 1.790185], [5.842431, 5.229825, 2.752325], [3.888032, 6.948373, 3.352634], [3.892353, 4.342555, 4.570776], [3.881577, 7.151968, 14.192577], [5.859596, 8.843581, 13.630992], [1.950433, 6.184939, 12.631049], [3.908037, 7.992053, 11.710321], [3.907164, 5.355359, 10.90157], [1.948449, 7.114577, 10.008461], [3.903127, 8.875166, 9.100122], [3.90119, 6.244605, 8.293714], [5.853204, 8.04011, 7.366809], [1.944728, 5.37205, 6.378764], [3.896631, 7.086043, 5.809746], [3.911235, 1.105918, 15.445922], [5.871053, 2.834016, 16.6732], [3.926838, 4.567074, 17.266077], [3.92206, 1.909755, 18.247329], [5.872048, 3.708276, 19.157482], [1.96447, 1.076297, 20.018502], [5.851124, 1.721198, 0.879208], [-0.020544, 3.528466, 1.793176], [-0.019168, 0.858956, 2.758668], [5.842746, 2.578385, 3.358903], [5.847512, 8.706979, 4.574823], [5.859005, 2.765572, 14.201794], [-0.011804, 4.499948, 13.635785], [3.908852, 1.837381, 12.635073], [5.857552, 3.625427, 11.716547], [5.857136, 0.989635, 10.902879], [3.910623, 2.744704, 9.997118], [5.855666, 4.507887, 9.099531], [5.855156, 1.87247, 8.290014], [-0.00962, 3.67159, 7.370599], [3.898466, 1.002577, 6.368023], [5.854081, 2.720826, 5.811692], [5.864616, 5.461832, 15.440524], [0.033029, 7.217037, 16.673176], [5.869735, 8.909583, 17.271049], [5.870899, 6.267236, 18.221675], [0.006953, 8.072545, 19.158361], [3.922059, 5.44088, 20.004461], [-0.022146, 6.093872, 0.873116], [1.931188, 7.893253, 1.7896], [1.935474, 5.230428, 2.749703], [-0.020029, 6.94557, 3.3607], [-0.011934, 4.344073, 4.575256], [0.020097, 7.151401, 14.193064], [1.951635, 8.90121, 13.607667], [5.858413, 6.193972, 12.654877], [-0.009257, 7.991794, 11.710355], [-0.009027, 5.355022, 10.902162], [5.856477, 7.118266, 9.999357], [-0.007613, 8.875127, 9.099709], [-0.006511, 6.244704, 8.294888], [1.947422, 8.040689, 7.374589], [5.85358, 5.373779, 6.368778], [-0.005496, 7.08946, 5.814192]]}}, {"cell": "Σ5(210) tilt boundary with one Sc", "site": "in place of one Pd, 0.0 Å from site 6, 12 neighbours at 2.68–2.88 Å and the next at 3.74", "energy_from_the_grain_eV": 0.002, "k_mesh": [4, 4, 2], "energy_eV": -609894.7730681282, "stress_GPa": [[1.9916, -0.0091, 0.0559], [-0.0091, 1.7894, -0.0041], [0.0559, -0.0041, -0.7076]], "total_site_moment_bohr_magnetons": 0.0, "start_made_by": "relaxation in the learned potential PET-OMat", "start_angstrom": {"symbols": ["Pd", "Pd", "Pd", "Pd", "Pd", "Pd", "Pd", "Pd", "Pd", "Pd", "Pd", "Pd", "Pd", "Sc", "Pd", "Pd", "Pd", "Pd", "Pd", "Pd", "Pd", "Pd", "Pd", "Pd", "Pd", "Pd", "Pd", "Pd", "Pd", "Pd", "Pd", "Pd", "Pd", "Pd", "Pd", "Pd", "Pd", "Pd", "Pd", "Pd", "Pd", "Pd", "Pd", "Pd", "Pd", "Pd", "Pd", "Pd", "Pd", "Pd", "Pd", "Pd", "Pd", "Pd", "Pd", "Pd", "Pd", "Pd", "Pd", "Pd", "Pd", "Pd", "Pd", "Pd", "Pd", "Pd", "Pd", "Pd", "Pd", "Pd", "Pd", "Pd", "Pd", "Pd", "Pd", "Pd", "Pd", "Pd", "Pd", "Pd", "Pd", "Pd", "Pd", "Pd", "Pd", "Pd", "Pd", "Pd"], "cell": [[7.8162, 0.0, 0.0], [0.0, 8.738777, 0.0], [-1.921483, 1.092347, 19.982565]], "positions": [[0.002707, 1.117985, 15.4521], [1.954933, 2.837958, 16.688925], [0.008365, 4.561012, 17.283547], [0.009679, 1.896518, 18.252998], [1.966668, 3.702047, 19.166706], [5.873271, 1.071095, 20.002691], [1.933768, 1.724268, 0.874744], [3.88829, 3.527099, 1.790202], [3.889504, 0.863128, 2.741116], [1.934132, 2.58161, 3.358008], [1.939277, 8.708831, 4.564608], [1.972727, 2.788672, 14.225225], [3.904806, 4.511438, 13.559653], [-0.004547, 1.848209, 12.6822], [1.944152, 3.630906, 11.723064], [1.947145, 0.999963, 10.909668], [-0.005729, 2.734907, 10.015674], [1.942211, 4.49802, 9.109027], [1.946158, 1.864303, 8.292013], [3.9001, 3.660066, 7.377648], [-0.009637, 0.996961, 6.373901], [1.94726, 2.712654, 5.808045], [1.95289, 5.463769, 15.439404], [3.917229, 7.211772, 16.662109], [1.960017, 8.926577, 17.277683], [1.967033, 6.264108, 18.235276], [3.91901, 8.066277, 19.152524], [0.012247, 5.442429, 20.003564], [3.888533, 6.090572, 0.865926], [5.841736, 7.892908, 1.780543], [5.842869, 5.232142, 2.741428], [3.889486, 6.95022, 3.352308], [3.893745, 4.341291, 4.573502], [3.903948, 7.090189, 14.207017], [5.845576, 8.880749, 13.635662], [1.928263, 6.223317, 12.63277], [3.903007, 8.009434, 11.722391], [3.902839, 5.395864, 10.885046], [1.939581, 7.128867, 9.996995], [3.900948, 8.857755, 9.080469], [3.901342, 6.235603, 8.286613], [5.860486, 8.030233, 7.356122], [1.945563, 5.363556, 6.381234], [3.898167, 7.080257, 5.803865], [3.910244, 1.098412, 15.450313], [5.879805, 2.838119, 16.688487], [3.916705, 4.559592, 17.276598], [3.917891, 1.895039, 18.240251], [5.872165, 3.701902, 19.166538], [1.966706, 1.071403, 20.002569], [5.841808, 1.722444, 0.871019], [-0.020007, 3.52727, 1.788574], [-0.019121, 0.862762, 2.740289], [5.843306, 2.580942, 3.356352], [5.847638, 8.708939, 4.565375], [5.835091, 2.788274, 14.225585], [-0.003662, 4.509772, 13.639975], [3.903442, 1.846188, 12.642037], [5.861871, 3.630489, 11.72336], [5.85793, 1.000231, 10.908869], [3.902043, 2.747895, 10.009829], [5.860281, 4.497747, 9.109849], [5.855179, 1.863914, 8.291588], [-0.009074, 3.665856, 7.358761], [3.897999, 0.994521, 6.376047], [5.849209, 2.711651, 5.806884], [5.868126, 5.46626, 15.439545], [0.008676, 7.203124, 16.674657], [5.872584, 8.926645, 17.278913], [5.868583, 6.264198, 18.235775], [0.011568, 8.065723, 19.158906], [3.919639, 5.442155, 20.003899], [-0.021126, 6.090486, 0.865131], [1.934992, 7.893962, 1.782469], [1.935919, 5.232934, 2.741372], [-0.019937, 6.950545, 3.349073], [-0.014895, 4.339711, 4.56757], [-0.003627, 7.18937, 14.222953], [1.965089, 8.881056, 13.636916], [5.879286, 6.223278, 12.633434], [-0.004866, 8.023608, 11.72395], [-0.005969, 5.350192, 10.89749], [5.864444, 7.129642, 9.997713], [-0.00658, 8.873467, 9.106181], [-0.007773, 6.236455, 8.285146], [1.938834, 8.030543, 7.355781], [5.851514, 5.363402, 6.380468], [-0.009366, 7.077181, 5.798772]]}, "relaxed_by_dft_angstrom": {"symbols": ["Pd", "Pd", "Pd", "Pd", "Pd", "Pd", "Pd", "Pd", "Pd", "Pd", "Pd", "Pd", "Pd", "Sc", "Pd", "Pd", "Pd", "Pd", "Pd", "Pd", "Pd", "Pd", "Pd", "Pd", "Pd", "Pd", "Pd", "Pd", "Pd", "Pd", "Pd", "Pd", "Pd", "Pd", "Pd", "Pd", "Pd", "Pd", "Pd", "Pd", "Pd", "Pd", "Pd", "Pd", "Pd", "Pd", "Pd", "Pd", "Pd", "Pd", "Pd", "Pd", "Pd", "Pd", "Pd", "Pd", "Pd", "Pd", "Pd", "Pd", "Pd", "Pd", "Pd", "Pd", "Pd", "Pd", "Pd", "Pd", "Pd", "Pd", "Pd", "Pd", "Pd", "Pd", "Pd", "Pd", "Pd", "Pd", "Pd", "Pd", "Pd", "Pd", "Pd", "Pd", "Pd", "Pd", "Pd", "Pd"], "cell": [[7.8162, 0.0, 0.0], [0.0, 8.738777, 0.0], [-1.921483, 1.092347, 19.982565]], "positions": [[0.001925, 1.116561, 15.458623], [1.963854, 2.841566, 16.690613], [0.007866, 4.559496, 17.270973], [0.009334, 1.896091, 18.253204], [1.965332, 3.702341, 19.166048], [5.871309, 1.07086, 20.005208], [1.933187, 1.724318, 0.874452], [3.887939, 3.526605, 1.79088], [3.890596, 0.861249, 2.747251], [1.935152, 2.577536, 3.358783], [1.939419, 8.706696, 4.56301], [1.963397, 2.784847, 14.224757], [3.904511, 4.502531, 13.560251], [-0.004496, 1.847197, 12.671174], [1.945686, 3.626213, 11.721104], [1.949652, 0.995237, 10.915362], [-0.00604, 2.737025, 10.021622], [1.942226, 4.505816, 9.107902], [1.944419, 1.869389, 8.300085], [3.900055, 3.66307, 7.384363], [-0.00884, 0.999886, 6.362452], [1.948279, 2.714982, 5.81494], [1.954868, 5.468707, 15.438223], [3.916634, 7.214917, 16.65834], [1.959823, 8.928838, 17.276538], [1.964707, 6.262966, 18.231345], [3.918573, 8.062571, 19.15136], [0.011386, 5.441409, 20.002311], [3.886803, 6.088776, 0.86379], [5.841875, 7.891641, 1.778998], [5.842767, 5.229811, 2.747973], [3.888932, 6.948439, 3.349255], [3.894404, 4.34156, 4.576469], [3.904771, 7.084604, 14.194712], [5.8469, 8.879993, 13.643281], [1.927438, 6.218201, 12.625378], [3.903192, 8.007576, 11.719478], [3.902291, 5.393578, 10.883745], [1.939479, 7.132431, 9.995315], [3.901275, 8.866153, 9.076577], [3.900908, 6.243731, 8.285773], [5.860489, 8.0365, 7.356274], [1.945081, 5.36453, 6.372342], [3.899706, 7.078481, 5.805617], [3.909984, 1.089489, 15.44855], [5.870445, 2.841358, 16.690575], [3.916497, 4.563543, 17.277236], [3.917584, 1.891146, 18.243326], [5.872207, 3.702703, 19.166743], [1.966914, 1.070922, 20.00468], [5.841256, 1.723742, 0.872816], [-0.019405, 3.526938, 1.79144], [-0.019655, 0.861063, 2.747039], [5.842269, 2.57979, 3.358955], [5.849126, 8.706999, 4.563428], [5.844933, 2.785592, 14.224807], [-0.002802, 4.50559, 13.645277], [3.903908, 1.844763, 12.650108], [5.859932, 3.626349, 11.720959], [5.855365, 0.995408, 10.915108], [3.901865, 2.747047, 10.014323], [5.860312, 4.505867, 9.107978], [5.857651, 1.869548, 8.300098], [-0.008201, 3.668267, 7.367868], [3.898349, 0.994943, 6.363177], [5.850466, 2.713591, 5.815314], [5.865806, 5.469879, 15.438228], [0.009368, 7.209311, 16.672209], [5.872144, 8.928508, 17.27678], [5.870302, 6.263047, 18.231361], [0.010337, 8.06597, 19.156412], [3.918935, 5.442196, 20.004906], [-0.020751, 6.088426, 0.863534], [1.934433, 7.893231, 1.781034], [1.936115, 5.229658, 2.748621], [-0.020027, 6.946993, 3.347676], [-0.013621, 4.336844, 4.570669], [-0.003645, 7.181571, 14.214752], [1.963938, 8.87937, 13.643225], [5.880308, 6.218022, 12.625506], [-0.005264, 8.024968, 11.722739], [-0.005563, 5.35145, 10.899328], [5.864306, 7.132536, 9.995305], [-0.006729, 8.878431, 9.102706], [-0.007227, 6.242922, 8.288136], [1.939368, 8.036385, 7.356087], [5.852693, 5.363934, 6.37202], [-0.008971, 7.079602, 5.802292]]}}, {"cell": "clean Σ9(221) tilt boundary", "k_mesh": [4, 4, 2], "energy_eV": -670623.1949823946, "stress_GPa": [[1.4037, -0.0, 0.0], [-0.0, 0.1951, 0.0384], [0.0, 0.0384, -0.5038]], "total_site_moment_bohr_magnetons": 0.0, "start_made_by": "relaxation in the learned potential PET-OMat", "start_angstrom": {"symbols": ["Pd", "Pd", "Pd", "Pd", "Pd", "Pd", "Pd", "Pd", "Pd", "Pd", "Pd", "Pd", "Pd", "Pd", "Pd", "Pd", "Pd", "Pd", "Pd", "Pd", "Pd", "Pd", "Pd", "Pd", "Pd", "Pd", "Pd", "Pd", "Pd", "Pd", "Pd", "Pd", "Pd", "Pd", "Pd", "Pd", "Pd", "Pd", "Pd", "Pd", "Pd", "Pd", "Pd", "Pd", "Pd", "Pd", "Pd", "Pd", "Pd", "Pd", "Pd", "Pd", "Pd", "Pd", "Pd", "Pd", "Pd", "Pd", "Pd", "Pd", "Pd", "Pd", "Pd", "Pd", "Pd", "Pd", "Pd", "Pd", "Pd", "Pd", "Pd", "Pd", "Pd", "Pd", "Pd", "Pd", "Pd", "Pd", "Pd", "Pd", "Pd", "Pd", "Pd", "Pd", "Pd", "Pd", "Pd", "Pd", "Pd", "Pd", "Pd", "Pd", "Pd", "Pd", "Pd", "Pd"], "cell": [[8.290332, -0.0, -0.0], [0.0, 8.290332, -0.0], [-0.0, -0.829033, 21.45435]], "positions": [[0.69527, 4.89909, 16.166344], [2.076992, 0.810396, 17.327598], [0.69527, 3.049759, 17.936848], [2.076992, 5.432188, 18.452861], [0.69527, -0.615009, 19.150473], [2.076992, 1.679706, 19.903802], [0.69527, 4.024888, 20.475578], [2.076992, 6.334565, 21.094363], [0.69527, 1.134048, 0.386601], [2.076992, 3.443725, 1.005386], [0.69527, 5.788907, 1.577162], [2.076992, 8.083622, 2.330491], [0.69527, 2.036425, 3.028103], [2.076992, 4.418855, 3.544117], [0.69527, 6.658217, 4.153366], [2.076992, 2.569524, 5.31462], [2.076992, 7.167087, 15.620691], [0.69527, 1.235042, 15.027738], [2.076992, 3.478372, 14.340976], [0.69527, 5.801239, 13.632337], [2.076992, -0.168265, 13.031997], [0.69527, 2.124905, 12.386437], [2.076992, 4.421318, 11.703993], [0.69527, 6.730437, 11.05559], [2.076992, 0.738176, 10.425375], [0.69527, 3.047296, 9.776971], [2.076992, 5.343708, 9.094527], [0.69527, 7.636878, 8.448967], [2.076992, 1.667375, 7.848627], [0.69527, 3.990242, 7.139988], [2.076992, 6.233572, 6.453226], [0.69527, 0.301526, 5.860273], [3.458714, 4.89909, 16.166344], [4.840436, 0.810396, 17.327598], [3.458714, 3.049759, 17.936848], [4.840436, 5.432188, 18.452861], [3.458714, -0.615009, 19.150473], [4.840436, 1.679706, 19.903802], [3.458714, 4.024888, 20.475578], [4.840436, 6.334565, 21.094363], [3.458714, 1.134048, 0.386601], [4.840436, 3.443725, 1.005386], [3.458714, 5.788907, 1.577162], [4.840436, 8.083622, 2.330491], [3.458714, 2.036425, 3.028103], [4.840436, 4.418855, 3.544117], [3.458714, 6.658217, 4.153366], [4.840436, 2.569524, 5.31462], [4.840436, 7.167087, 15.620691], [3.458714, 1.235042, 15.027738], [4.840436, 3.478372, 14.340976], [3.458714, 5.801239, 13.632337], [4.840436, -0.168265, 13.031997], [3.458714, 2.124905, 12.386437], [4.840436, 4.421318, 11.703993], [3.458714, 6.730437, 11.05559], [4.840436, 0.738176, 10.425375], [3.458714, 3.047296, 9.776971], [4.840436, 5.343708, 9.094527], [3.458714, 7.636878, 8.448967], [4.840436, 1.667375, 7.848627], [3.458714, 3.990242, 7.139988], [4.840436, 6.233572, 6.453226], [3.458714, 0.301526, 5.860273], [6.222158, 4.89909, 16.166344], [7.60388, 0.810396, 17.327598], [6.222158, 3.049759, 17.936848], [7.60388, 5.432188, 18.452861], [6.222158, -0.615009, 19.150473], [7.60388, 1.679706, 19.903802], [6.222158, 4.024888, 20.475578], [7.60388, 6.334565, 21.094363], [6.222158, 1.134048, 0.386601], [7.60388, 3.443725, 1.005386], [6.222158, 5.788907, 1.577162], [7.60388, 8.083622, 2.330491], [6.222158, 2.036425, 3.028103], [7.60388, 4.418855, 3.544117], [6.222158, 6.658217, 4.153366], [7.60388, 2.569524, 5.31462], [7.60388, 7.167087, 15.620691], [6.222158, 1.235042, 15.027738], [7.60388, 3.478372, 14.340976], [6.222158, 5.801239, 13.632337], [7.60388, -0.168265, 13.031997], [6.222158, 2.124905, 12.386437], [7.60388, 4.421318, 11.703993], [6.222158, 6.730437, 11.05559], [7.60388, 0.738176, 10.425375], [6.222158, 3.047296, 9.776971], [7.60388, 5.343708, 9.094527], [6.222158, 7.636878, 8.448967], [7.60388, 1.667375, 7.848627], [6.222158, 3.990242, 7.139988], [7.60388, 6.233572, 6.453226], [6.222158, 0.301526, 5.860273]]}, "relaxed_by_dft_angstrom": {"symbols": ["Pd", "Pd", "Pd", "Pd", "Pd", "Pd", "Pd", "Pd", "Pd", "Pd", "Pd", "Pd", "Pd", "Pd", "Pd", "Pd", "Pd", "Pd", "Pd", "Pd", "Pd", "Pd", "Pd", "Pd", "Pd", "Pd", "Pd", "Pd", "Pd", "Pd", "Pd", "Pd", "Pd", "Pd", "Pd", "Pd", "Pd", "Pd", "Pd", "Pd", "Pd", "Pd", "Pd", "Pd", "Pd", "Pd", "Pd", "Pd", "Pd", "Pd", "Pd", "Pd", "Pd", "Pd", "Pd", "Pd", "Pd", "Pd", "Pd", "Pd", "Pd", "Pd", "Pd", "Pd", "Pd", "Pd", "Pd", "Pd", "Pd", "Pd", "Pd", "Pd", "Pd", "Pd", "Pd", "Pd", "Pd", "Pd", "Pd", "Pd", "Pd", "Pd", "Pd", "Pd", "Pd", "Pd", "Pd", "Pd", "Pd", "Pd", "Pd", "Pd", "Pd", "Pd", "Pd", "Pd"], "cell": [[8.290332, 0.0, 0.0], [0.0, 8.290332, 0.0], [0.0, -0.829033, 21.45435]], "positions": [[0.69527, 4.89909, 16.166344], [2.076992, 0.810396, 17.327598], [0.69527, 3.049759, 17.936848], [2.076992, 5.432188, 18.452861], [0.69527, -0.615009, 19.150473], [2.076992, 1.679706, 19.903802], [0.69527, 4.024888, 20.475578], [2.076992, 6.334565, 21.094363], [0.69527, 1.134048, 0.386601], [2.076992, 3.443725, 1.005386], [0.69527, 5.788907, 1.577162], [2.076992, 8.083622, 2.330491], [0.69527, 2.036425, 3.028103], [2.076992, 4.418855, 3.544117], [0.69527, 6.658217, 4.153366], [2.076992, 2.569524, 5.31462], [2.076992, 7.167087, 15.620691], [0.69527, 1.235042, 15.027738], [2.076992, 3.478372, 14.340976], [0.69527, 5.801239, 13.632337], [2.076992, -0.168265, 13.031997], [0.69527, 2.124905, 12.386437], [2.076992, 4.421318, 11.703993], [0.69527, 6.730437, 11.05559], [2.076992, 0.738176, 10.425375], [0.69527, 3.047296, 9.776971], [2.076992, 5.343708, 9.094527], [0.69527, 7.636878, 8.448967], [2.076992, 1.667375, 7.848627], [0.69527, 3.990242, 7.139988], [2.076992, 6.233572, 6.453226], [0.69527, 0.301526, 5.860273], [3.458714, 4.89909, 16.166344], [4.840436, 0.810396, 17.327598], [3.458714, 3.049759, 17.936848], [4.840436, 5.432188, 18.452861], [3.458714, -0.615009, 19.150473], [4.840436, 1.679706, 19.903802], [3.458714, 4.024888, 20.475578], [4.840436, 6.334565, 21.094363], [3.458714, 1.134048, 0.386601], [4.840436, 3.443725, 1.005386], [3.458714, 5.788907, 1.577162], [4.840436, 8.083622, 2.330491], [3.458714, 2.036425, 3.028103], [4.840436, 4.418855, 3.544117], [3.458714, 6.658217, 4.153366], [4.840436, 2.569524, 5.31462], [4.840436, 7.167087, 15.620691], [3.458714, 1.235042, 15.027738], [4.840436, 3.478372, 14.340976], [3.458714, 5.801239, 13.632337], [4.840436, -0.168265, 13.031997], [3.458714, 2.124905, 12.386437], [4.840436, 4.421318, 11.703993], [3.458714, 6.730437, 11.05559], [4.840436, 0.738176, 10.425375], [3.458714, 3.047296, 9.776971], [4.840436, 5.343708, 9.094527], [3.458714, 7.636878, 8.448967], [4.840436, 1.667375, 7.848627], [3.458714, 3.990242, 7.139988], [4.840436, 6.233572, 6.453226], [3.458714, 0.301526, 5.860273], [6.222158, 4.89909, 16.166344], [7.60388, 0.810396, 17.327598], [6.222158, 3.049759, 17.936848], [7.60388, 5.432188, 18.452861], [6.222158, -0.615009, 19.150473], [7.60388, 1.679706, 19.903802], [6.222158, 4.024888, 20.475578], [7.60388, 6.334565, 21.094363], [6.222158, 1.134048, 0.386601], [7.60388, 3.443725, 1.005386], [6.222158, 5.788907, 1.577162], [7.60388, 8.083622, 2.330491], [6.222158, 2.036425, 3.028103], [7.60388, 4.418855, 3.544117], [6.222158, 6.658217, 4.153366], [7.60388, 2.569524, 5.31462], [7.60388, 7.167087, 15.620691], [6.222158, 1.235042, 15.027738], [7.60388, 3.478372, 14.340976], [6.222158, 5.801239, 13.632337], [7.60388, -0.168265, 13.031997], [6.222158, 2.124905, 12.386437], [7.60388, 4.421318, 11.703993], [6.222158, 6.730437, 11.05559], [7.60388, 0.738176, 10.425375], [6.222158, 3.047296, 9.776971], [7.60388, 5.343708, 9.094527], [6.222158, 7.636878, 8.448967], [7.60388, 1.667375, 7.848627], [6.222158, 3.990242, 7.139988], [7.60388, 6.233572, 6.453226], [6.222158, 0.301526, 5.860273]]}}, {"cell": "Σ9(221) tilt boundary with one Sc", "site": "in place of one Pd, 0.1 Å from site 8, with like sites only 2.76 Å apart, 12 neighbours at 2.70–2.83 Å and the next at 3.84", "energy_from_the_grain_eV": -0.179, "k_mesh": [4, 4, 2], "energy_eV": -665782.0851010269, "stress_GPa": [[1.0155, -0.0, 0.0], [-0.0, -0.1017, -0.0234], [0.0, -0.0234, -0.8352]], "total_site_moment_bohr_magnetons": 0.0, "start_made_by": "relaxation in the learned potential PET-OMat", "start_angstrom": {"symbols": ["Pd", "Pd", "Pd", "Pd", "Pd", "Pd", "Sc", "Pd", "Pd", "Pd", "Pd", "Pd", "Pd", "Pd", "Pd", "Pd", "Pd", "Pd", "Pd", "Pd", "Pd", "Pd", "Pd", "Pd", "Pd", "Pd", "Pd", "Pd", "Pd", "Pd", "Pd", "Pd", "Pd", "Pd", "Pd", "Pd", "Pd", "Pd", "Pd", "Pd", "Pd", "Pd", "Pd", "Pd", "Pd", "Pd", "Pd", "Pd", "Pd", "Pd", "Pd", "Pd", "Pd", "Pd", "Pd", "Pd", "Pd", "Pd", "Pd", "Pd", "Pd", "Pd", "Pd", "Pd", "Pd", "Pd", "Pd", "Pd", "Pd", "Pd", "Pd", "Pd", "Pd", "Pd", "Pd", "Pd", "Pd", "Pd", "Pd", "Pd", "Pd", "Pd", "Pd", "Pd", "Pd", "Pd", "Pd", "Pd", "Pd", "Pd", "Pd", "Pd", "Pd", "Pd", "Pd", "Pd"], "cell": [[8.290332, 0.0, 0.0], [0.0, 8.290332, 0.0], [0.0, -0.829033, 21.45435]], "positions": [[0.696214, 4.907444, 16.156449], [2.086032, 0.798389, 17.332451], [0.696214, 3.047625, 17.918913], [2.079428, 5.457243, 18.44381], [0.696214, -0.614496, 19.15934], [2.075038, 1.675456, 19.909487], [0.696214, 4.031686, 20.426331], [2.075242, 6.341473, 21.097483], [0.696214, 1.146408, 0.393392], [2.075068, 3.460223, 1.007244], [0.696214, 5.797851, 1.576156], [2.076653, 8.083988, 2.338504], [0.696214, 2.041389, 3.029689], [2.078852, 4.428223, 3.548078], [0.696214, 6.665501, 4.180836], [2.074047, 2.581556, 5.321812], [2.080537, 7.161333, 15.619681], [0.696214, 1.224669, 15.031561], [2.076789, 3.471373, 14.340463], [0.696214, 5.799642, 13.627969], [2.078148, -0.170011, 13.032687], [0.696214, 2.123127, 12.388754], [2.078404, 4.420881, 11.706843], [0.696214, 6.732683, 11.058285], [2.078064, 0.741687, 10.428614], [0.696214, 3.051208, 9.780743], [2.078293, 5.349442, 9.101915], [0.696214, 7.644684, 8.457815], [2.078604, 1.675826, 7.853519], [0.696214, 4.001377, 7.145916], [2.078733, 6.246212, 6.467699], [0.696214, 0.314402, 5.871305], [3.462514, 4.883463, 16.158968], [4.84138, 0.820337, 17.329888], [3.446356, 3.051494, 17.947368], [4.84138, 5.417013, 18.456227], [3.475079, -0.617477, 19.160509], [4.84138, 1.695207, 19.913099], [3.436383, 4.033076, 20.476155], [4.84138, 6.340853, 21.108805], [3.469427, 1.15904, 0.408981], [4.84138, 3.471272, 1.019996], [3.453995, 5.798302, 1.582204], [4.84138, 8.083435, 2.344769], [3.46466, 2.026912, 3.055117], [4.84138, 4.42666, 3.553341], [3.459045, 6.66211, 4.167388], [4.84138, 2.5873, 5.330476], [4.84138, 7.162437, 15.632422], [3.458586, 1.228366, 15.029021], [4.84138, 3.466717, 14.333628], [3.461106, 5.797749, 13.635872], [4.84138, -0.171784, 13.038531], [3.459117, 2.121662, 12.386619], [4.84138, 4.421413, 11.70668], [3.459786, 6.732835, 11.061539], [4.84138, 0.739902, 10.430054], [3.459927, 3.051266, 9.780833], [4.84138, 5.350218, 9.102226], [3.459933, 7.644737, 8.454839], [4.84138, 1.673852, 7.854905], [3.458627, 4.000751, 7.147472], [4.84138, 6.244719, 6.463962], [3.459959, 0.313792, 5.863119], [6.220246, 4.883463, 16.158968], [7.596729, 0.798389, 17.332451], [6.236405, 3.051494, 17.947368], [7.603332, 5.457243, 18.44381], [6.207681, -0.617477, 19.160509], [7.607722, 1.675456, 19.909487], [6.246378, 4.033076, 20.476155], [7.607518, 6.341473, 21.097483], [6.213333, 1.15904, 0.408981], [7.607693, 3.460223, 1.007244], [6.228766, 5.798302, 1.582204], [7.606107, 8.083988, 2.338504], [6.218101, 2.026912, 3.055117], [7.603908, 4.428223, 3.548078], [6.223715, 6.66211, 4.167388], [7.608713, 2.581556, 5.321812], [7.602223, 7.161333, 15.619681], [6.224174, 1.228366, 15.029021], [7.605971, 3.471373, 14.340463], [6.221654, 5.797749, 13.635872], [7.604613, -0.170011, 13.032687], [6.223643, 2.121662, 12.386619], [7.604356, 4.420881, 11.706843], [6.222974, 6.732835, 11.061539], [7.604696, 0.741687, 10.428614], [6.222833, 3.051266, 9.780833], [7.604467, 5.349442, 9.101915], [6.222827, 7.644737, 8.454839], [7.604156, 1.675826, 7.853519], [6.224133, 4.000751, 7.147472], [7.604028, 6.246212, 6.467699], [6.222801, 0.313792, 5.863119]]}, "relaxed_by_dft_angstrom": {"symbols": ["Pd", "Pd", "Pd", "Pd", "Pd", "Pd", "Sc", "Pd", "Pd", "Pd", "Pd", "Pd", "Pd", "Pd", "Pd", "Pd", "Pd", "Pd", "Pd", "Pd", "Pd", "Pd", "Pd", "Pd", "Pd", "Pd", "Pd", "Pd", "Pd", "Pd", "Pd", "Pd", "Pd", "Pd", "Pd", "Pd", "Pd", "Pd", "Pd", "Pd", "Pd", "Pd", "Pd", "Pd", "Pd", "Pd", "Pd", "Pd", "Pd", "Pd", "Pd", "Pd", "Pd", "Pd", "Pd", "Pd", "Pd", "Pd", "Pd", "Pd", "Pd", "Pd", "Pd", "Pd", "Pd", "Pd", "Pd", "Pd", "Pd", "Pd", "Pd", "Pd", "Pd", "Pd", "Pd", "Pd", "Pd", "Pd", "Pd", "Pd", "Pd", "Pd", "Pd", "Pd", "Pd", "Pd", "Pd", "Pd", "Pd", "Pd", "Pd", "Pd", "Pd", "Pd", "Pd", "Pd"], "cell": [[8.290332, 0.0, 0.0], [0.0, 8.290332, 0.0], [0.0, -0.829033, 21.45435]], "positions": [[0.696214, 4.913851, 16.158753], [2.083955, 0.780674, 17.340052], [0.696214, 3.039287, 17.911019], [2.082956, 5.446038, 18.443547], [0.696214, -0.618986, 19.16948], [2.07447, 1.680746, 19.912235], [0.696214, 4.029736, 20.427138], [2.074319, 6.333588, 21.101952], [0.696214, 1.146287, 0.389349], [2.07552, 3.463585, 1.011222], [0.696214, 5.788084, 1.56884], [2.074932, 8.090307, 2.328221], [0.696214, 2.053306, 3.027963], [2.081331, 4.43929, 3.551655], [0.696214, 6.681287, 4.170524], [2.07291, 2.582742, 5.32085], [2.081795, 7.15992, 15.608288], [0.696214, 1.223415, 15.039909], [2.075471, 3.471202, 14.344313], [0.696214, 5.801302, 13.623029], [2.078513, -0.168137, 13.028506], [0.696214, 2.127434, 12.3961], [2.078224, 4.420457, 11.709664], [0.696214, 6.728796, 11.048413], [2.078078, 0.746699, 10.438671], [0.696214, 3.052102, 9.778364], [2.078365, 5.34582, 9.094288], [0.696214, 7.644069, 8.461505], [2.078099, 1.67478, 7.858521], [0.696214, 4.000758, 7.145292], [2.078563, 6.247691, 6.459157], [0.696214, 0.31589, 5.879887], [3.458946, 4.883536, 16.159154], [4.84138, 0.794111, 17.337298], [3.453328, 3.037164, 17.940733], [4.84138, 5.405136, 18.452712], [3.472567, -0.627378, 19.170031], [4.84138, 1.690584, 19.914089], [3.437968, 4.028792, 20.472803], [4.84138, 6.335097, 21.113391], [3.46724, 1.163514, 0.403787], [4.84138, 3.476291, 1.022108], [3.456285, 5.799782, 1.58286], [4.84138, 8.089533, 2.336215], [3.466461, 2.036963, 3.056399], [4.84138, 4.439726, 3.559161], [3.457495, 6.684186, 4.162722], [4.84138, 2.587874, 5.330197], [4.84138, 7.156773, 15.619867], [3.459065, 1.227362, 15.038628], [4.84138, 3.468751, 14.336745], [3.460772, 5.798668, 13.629413], [4.84138, -0.169799, 13.033263], [3.45918, 2.125561, 12.394597], [4.84138, 4.420578, 11.708908], [3.45929, 6.72828, 11.050979], [4.84138, 0.744819, 10.439671], [3.459793, 3.052159, 9.778849], [4.84138, 5.347137, 9.094331], [3.459937, 7.643545, 8.45942], [4.84138, 1.673493, 7.861426], [3.458764, 3.999975, 7.14599], [4.84138, 6.24669, 6.45515], [3.460142, 0.319528, 5.874969], [6.223814, 4.883536, 16.159154], [7.598806, 0.780674, 17.340052], [6.229432, 3.037164, 17.940733], [7.599805, 5.446038, 18.443547], [6.210193, -0.627378, 19.170031], [7.60829, 1.680746, 19.912235], [6.244793, 4.028792, 20.472803], [7.608441, 6.333588, 21.101952], [6.21552, 1.163514, 0.403787], [7.607241, 3.463585, 1.011222], [6.226476, 5.799782, 1.58286], [7.607828, 8.090307, 2.328221], [6.2163, 2.036963, 3.056399], [7.601429, 4.43929, 3.551655], [6.225265, 6.684186, 4.162722], [7.60985, 2.582742, 5.32085], [7.600965, 7.15992, 15.608288], [6.223695, 1.227362, 15.038628], [7.60729, 3.471202, 14.344313], [6.221988, 5.798668, 13.629413], [7.604247, -0.168137, 13.028506], [6.22358, 2.125561, 12.394597], [7.604536, 4.420457, 11.709664], [6.22347, 6.72828, 11.050979], [7.604682, 0.746699, 10.438671], [6.222968, 3.052159, 9.778849], [7.604395, 5.34582, 9.094288], [6.222823, 7.643545, 8.45942], [7.604661, 1.67478, 7.858521], [6.223996, 3.999975, 7.14599], [7.604197, 6.247691, 6.459157], [6.222618, 0.319528, 5.874969]]}}, {"cell": "Σ9(221) tilt boundary with one Sc", "site": "in place of one Pd, 0.2 Å from site 3, with like sites only 2.76 Å apart, 11 neighbours at 2.55–3.07 Å and the next at 3.63", "energy_from_the_grain_eV": -0.12, "k_mesh": [4, 4, 2], "energy_eV": -665782.026923474, "stress_GPa": [[1.0476, -0.0, 0.0], [-0.0, -0.0488, -0.0517], [0.0, -0.0517, -0.7732]], "total_site_moment_bohr_magnetons": 0.0, "start_made_by": "relaxation in the learned potential PET-OMat", "start_angstrom": {"symbols": ["Pd", "Pd", "Pd", "Pd", "Pd", "Pd", "Pd", "Pd", "Pd", "Pd", "Pd", "Pd", "Pd", "Pd", "Pd", "Pd", "Pd", "Pd", "Pd", "Pd", "Pd", "Pd", "Pd", "Pd", "Pd", "Pd", "Pd", "Pd", "Pd", "Pd", "Pd", "Pd", "Pd", "Pd", "Pd", "Pd", "Pd", "Pd", "Pd", "Pd", "Pd", "Pd", "Pd", "Pd", "Pd", "Pd", "Pd", "Pd", "Pd", "Pd", "Pd", "Pd", "Pd", "Pd", "Pd", "Pd", "Pd", "Pd", "Pd", "Pd", "Pd", "Pd", "Pd", "Pd", "Pd", "Pd", "Pd", "Pd", "Pd", "Pd", "Pd", "Pd", "Pd", "Pd", "Pd", "Pd", "Pd", "Pd", "Pd", "Pd", "Sc", "Pd", "Pd", "Pd", "Pd", "Pd", "Pd", "Pd", "Pd", "Pd", "Pd", "Pd", "Pd", "Pd", "Pd", "Pd"], "cell": [[8.290332, 0.0, 0.0], [0.0, 8.290332, 0.0], [0.0, -0.829033, 21.45435]], "positions": [[0.70702, 4.815946, 16.147449], [2.073962, 0.858927, 17.325164], [0.712281, 3.089903, 18.022284], [2.078404, 5.491512, 18.410886], [0.687109, -0.582362, 19.116812], [2.081345, 1.695155, 19.928607], [0.700491, 4.062525, 20.501467], [2.077643, 6.367483, 21.081136], [0.697656, 1.148915, 0.396561], [2.079641, 3.46312, 1.016682], [0.695229, 5.817126, 1.579205], [2.07753, 8.100181, 2.337526], [0.696262, 2.050506, 3.038015], [2.078087, 4.433502, 3.545242], [0.695352, 6.668328, 4.155983], [2.07694, 2.583376, 5.317781], [2.053807, 7.142718, 15.661512], [0.696988, 1.201089, 15.023052], [2.088977, 3.463239, 14.288132], [0.685029, 5.79485, 13.664728], [2.07353, -0.192926, 13.049023], [0.694476, 2.086717, 12.376858], [2.079668, 4.4066, 11.690746], [0.694165, 6.721811, 11.078435], [2.076522, 0.719839, 10.414814], [0.694606, 3.034114, 9.777256], [2.076708, 5.340847, 9.098555], [0.695539, 7.629313, 8.449486], [2.076513, 1.663447, 7.841603], [0.695609, 3.994609, 7.148103], [2.077545, 6.236861, 6.45252], [0.696588, 0.308826, 5.857745], [3.459658, 4.856337, 16.134921], [4.845355, 0.858927, 17.325164], [3.459658, 3.080912, 17.970382], [4.840912, 5.491512, 18.410886], [3.459658, -0.57507, 19.142462], [4.837971, 1.695155, 19.928607], [3.459658, 4.063814, 20.474788], [4.841673, 6.367483, 21.081136], [3.459658, 1.149186, 0.400876], [4.839675, 3.46312, 1.016682], [3.459658, 5.81301, 1.57243], [4.841786, 8.100181, 2.337526], [3.459658, 2.050016, 3.03677], [4.841229, 4.433502, 3.545242], [3.459658, 6.666706, 4.152728], [4.842376, 2.583376, 5.317781], [4.865509, 7.142718, 15.661512], [3.459658, 1.21478, 15.020413], [4.830339, 3.463239, 14.288132], [3.459658, 5.804157, 13.629941], [4.845786, -0.192926, 13.049023], [3.459658, 2.091786, 12.35799], [4.839648, 4.4066, 11.690746], [3.459658, 6.724053, 11.053706], [4.842795, 0.719839, 10.414814], [3.459658, 3.032745, 9.761046], [4.842608, 5.340847, 9.098555], [3.459658, 7.632084, 8.440699], [4.842803, 1.663447, 7.841603], [3.459658, 3.994865, 7.140573], [4.841772, 6.236861, 6.45252], [3.459658, 0.309869, 5.852009], [6.212296, 4.815946, 16.147449], [7.604824, 0.924361, 17.322193], [6.207035, 3.089903, 18.022284], [7.604824, 5.450125, 18.427466], [6.232207, -0.582362, 19.116812], [7.604824, 1.693116, 19.937834], [6.218825, 4.062525, 20.501467], [7.604824, 6.370542, 21.075727], [6.22166, 1.148915, 0.396561], [7.604824, 3.463333, 1.024452], [6.224087, 5.817126, 1.579205], [7.604824, 8.102291, 2.336762], [6.223054, 2.050506, 3.038015], [7.604824, 4.432951, 3.551968], [6.223965, 6.668328, 4.155983], [7.604824, 2.581328, 5.322329], [7.604824, 7.102485, 15.861415], [6.222328, 1.201089, 15.023052], [7.604824, 3.445265, 14.32104], [6.234287, 5.79485, 13.664728], [7.604824, -0.203235, 13.095605], [6.22484, 2.086717, 12.376858], [7.604824, 4.404772, 11.71609], [6.225151, 6.721811, 11.078435], [7.604824, 0.71838, 10.419306], [6.22471, 3.034114, 9.777256], [7.604824, 5.340028, 9.111487], [6.223777, 7.629313, 8.449486], [7.604824, 1.66377, 7.84532], [6.223707, 3.994609, 7.148103], [7.604824, 6.236548, 6.457589], [6.222728, 0.308826, 5.857745]]}, "relaxed_by_dft_angstrom": {"symbols": ["Pd", "Pd", "Pd", "Pd", "Pd", "Pd", "Pd", "Pd", "Pd", "Pd", "Pd", "Pd", "Pd", "Pd", "Pd", "Pd", "Pd", "Pd", "Pd", "Pd", "Pd", "Pd", "Pd", "Pd", "Pd", "Pd", "Pd", "Pd", "Pd", "Pd", "Pd", "Pd", "Pd", "Pd", "Pd", "Pd", "Pd", "Pd", "Pd", "Pd", "Pd", "Pd", "Pd", "Pd", "Pd", "Pd", "Pd", "Pd", "Pd", "Pd", "Pd", "Pd", "Pd", "Pd", "Pd", "Pd", "Pd", "Pd", "Pd", "Pd", "Pd", "Pd", "Pd", "Pd", "Pd", "Pd", "Pd", "Pd", "Pd", "Pd", "Pd", "Pd", "Pd", "Pd", "Pd", "Pd", "Pd", "Pd", "Pd", "Pd", "Sc", "Pd", "Pd", "Pd", "Pd", "Pd", "Pd", "Pd", "Pd", "Pd", "Pd", "Pd", "Pd", "Pd", "Pd", "Pd"], "cell": [[8.290332, 0.0, 0.0], [0.0, 8.290332, 0.0], [0.0, -0.829033, 21.45435]], "positions": [[0.712153, 4.817295, 16.149446], [2.073884, 0.830019, 17.330211], [0.704044, 3.06787, 18.003332], [2.081286, 5.473985, 18.421], [0.691452, -0.593808, 19.139976], [2.080185, 1.697475, 19.925218], [0.69896, 4.056815, 20.491871], [2.078588, 6.359553, 21.092072], [0.698249, 1.152349, 0.395003], [2.078925, 3.467232, 1.02025], [0.695607, 5.815758, 1.578855], [2.078124, 8.110963, 2.332452], [0.69631, 2.062063, 3.042686], [2.077449, 4.444251, 3.555118], [0.696113, 6.688212, 4.149166], [2.077722, 2.581785, 5.31937], [2.050406, 7.147091, 15.637897], [0.699538, 1.211071, 15.033329], [2.091508, 3.473146, 14.282788], [0.684467, 5.798558, 13.657116], [2.074616, -0.183305, 13.041073], [0.692912, 2.094496, 12.382019], [2.079992, 4.409572, 11.685577], [0.69168, 6.720116, 11.072981], [2.076427, 0.723707, 10.424442], [0.69404, 3.031665, 9.774107], [2.075898, 5.337828, 9.091534], [0.695673, 7.626171, 8.454484], [2.076299, 1.659624, 7.84624], [0.695075, 3.992178, 7.149291], [2.076836, 6.236195, 6.443387], [0.695715, 0.311667, 5.867538], [3.459658, 4.87357, 16.136684], [4.845432, 0.830019, 17.330211], [3.459658, 3.066532, 17.952991], [4.83803, 5.473985, 18.421], [3.459658, -0.584169, 19.15392], [4.839131, 1.697475, 19.925218], [3.459658, 4.055418, 20.470071], [4.840728, 6.359553, 21.092072], [3.459658, 1.153214, 0.393664], [4.840391, 3.467232, 1.02025], [3.459658, 5.811413, 1.57439], [4.841192, 8.110963, 2.332452], [3.459658, 2.064989, 3.036697], [4.841867, 4.444251, 3.555118], [3.459658, 6.686356, 4.145813], [4.841594, 2.581785, 5.31937], [4.86891, 7.147091, 15.637897], [3.459658, 1.219885, 15.025291], [4.827808, 3.473146, 14.282788], [3.459658, 5.810475, 13.618204], [4.8447, -0.183305, 13.041073], [3.459658, 2.101194, 12.360974], [4.839324, 4.409572, 11.685577], [3.459658, 6.722968, 11.043511], [4.842889, 0.723707, 10.424442], [3.459658, 3.032341, 9.752582], [4.843418, 5.337828, 9.091534], [3.459658, 7.628781, 8.44385], [4.843017, 1.659624, 7.84624], [3.459658, 3.993405, 7.138775], [4.84248, 6.236195, 6.443387], [3.459658, 0.311205, 5.863682], [6.207163, 4.817295, 16.149446], [7.604824, 0.866459, 17.332906], [6.215272, 3.06787, 18.003332], [7.604824, 5.447022, 18.423519], [6.227864, -0.593808, 19.139976], [7.604824, 1.69213, 19.945688], [6.220356, 4.056815, 20.491871], [7.604824, 6.361744, 21.088462], [6.221067, 1.152349, 0.395003], [7.604824, 3.467648, 1.029859], [6.223709, 5.815758, 1.578855], [7.604824, 8.111698, 2.333559], [6.223006, 2.062063, 3.042686], [7.604824, 4.445526, 3.559426], [6.223203, 6.688212, 4.149166], [7.604824, 2.583947, 5.324359], [7.604824, 7.092734, 15.835358], [6.219778, 1.211071, 15.033329], [7.604824, 3.445309, 14.326943], [6.234849, 5.798558, 13.657116], [7.604824, -0.19486, 13.101858], [6.226404, 2.094496, 12.382019], [7.604824, 4.404819, 11.721464], [6.227636, 6.720116, 11.072981], [7.604824, 0.720912, 10.431516], [6.225276, 3.031665, 9.774107], [7.604824, 5.335426, 9.108363], [6.223643, 7.626171, 8.454484], [7.604824, 1.659431, 7.851381], [6.224241, 3.992178, 7.149291], [7.604824, 6.23679, 6.449629], [6.223601, 0.311667, 5.867538]]}}, {"cell": "Σ9(221) tilt boundary with one Sc", "site": "in place of one Pd, 0.0 Å from site 9, with like sites only 2.75 Å apart, 12 neighbours at 2.74–2.83 Å and the next at 3.82", "energy_from_the_grain_eV": -0.043, "k_mesh": [4, 4, 2], "energy_eV": -665781.9506781843, "stress_GPa": [[0.9929, -0.0, 0.0], [-0.0, -0.2503, 0.1561], [0.0, 0.1561, -0.7516]], "total_site_moment_bohr_magnetons": 0.0, "start_made_by": "relaxation in the learned potential PET-OMat", "start_angstrom": {"symbols": ["Pd", "Pd", "Pd", "Pd", "Pd", "Pd", "Pd", "Pd", "Pd", "Pd", "Pd", "Pd", "Pd", "Pd", "Pd", "Pd", "Pd", "Pd", "Pd", "Pd", "Pd", "Pd", "Pd", "Pd", "Pd", "Pd", "Pd", "Pd", "Pd", "Pd", "Pd", "Pd", "Pd", "Pd", "Pd", "Pd", "Pd", "Pd", "Pd", "Pd", "Pd", "Pd", "Pd", "Pd", "Pd", "Pd", "Pd", "Pd", "Pd", "Pd", "Pd", "Pd", "Pd", "Pd", "Pd", "Pd", "Pd", "Pd", "Pd", "Pd", "Pd", "Pd", "Pd", "Pd", "Pd", "Pd", "Pd", "Pd", "Pd", "Pd", "Pd", "Sc", "Pd", "Pd", "Pd", "Pd", "Pd", "Pd", "Pd", "Pd", "Pd", "Pd", "Pd", "Pd", "Pd", "Pd", "Pd", "Pd", "Pd", "Pd", "Pd", "Pd", "Pd", "Pd", "Pd", "Pd"], "cell": [[8.290332, 0.0, 0.0], [0.0, 8.290332, 0.0], [0.0, -0.829033, 21.45435]], "positions": [[0.7034, 4.887047, 16.158154], [2.092939, 0.875969, 17.299152], [0.696813, 3.070206, 17.955368], [2.069397, 5.458577, 18.45726], [0.697406, -0.590107, 19.139833], [2.084826, 1.686733, 19.908313], [0.694446, 4.057342, 20.483325], [2.061419, 6.368197, 21.098272], [0.696567, 1.169905, 0.387191], [2.088592, 3.496802, 1.019471], [0.693782, 5.807525, 1.595364], [2.069547, 8.111436, 2.329426], [0.698587, 2.072445, 3.017602], [2.09208, 4.434782, 3.595296], [0.696656, 6.675616, 4.158091], [2.075875, 2.537918, 5.317868], [2.076451, 7.165157, 15.644686], [0.694062, 1.217943, 15.014536], [2.079658, 3.462812, 14.337933], [0.696304, 5.792231, 13.640532], [2.075907, -0.18777, 13.030756], [0.695874, 2.11068, 12.38539], [2.078009, 4.410176, 11.709188], [0.695725, 6.713587, 11.058925], [2.0776, 0.722139, 10.429267], [0.696023, 3.03521, 9.783153], [2.077649, 5.325464, 9.094969], [0.696205, 7.617325, 8.457079], [2.077002, 1.655563, 7.862527], [0.695752, 3.971224, 7.138363], [2.078947, 6.211826, 6.451913], [0.696651, 0.286178, 5.887608], [3.459658, 4.891523, 16.16573], [4.826377, 0.875969, 17.299152], [3.459658, 3.08642, 17.969817], [4.84992, 5.458577, 18.45726], [3.459658, -0.596113, 19.128637], [4.83449, 1.686733, 19.908313], [3.459658, 4.06, 20.490517], [4.857897, 6.368197, 21.098272], [3.459658, 1.162211, 0.392461], [4.830725, 3.496802, 1.019471], [3.459658, 5.831956, 1.597167], [4.84977, 8.111436, 2.329426], [3.459658, 2.0626, 3.026391], [4.827237, 4.434782, 3.595296], [3.459658, 6.693971, 4.158214], [4.843441, 2.537918, 5.317868], [4.842866, 7.165157, 15.644686], [3.459658, 1.210923, 14.993131], [4.839659, 3.462812, 14.337933], [3.459658, 5.793031, 13.641891], [4.84341, -0.18777, 13.030756], [3.459658, 2.110949, 12.38062], [4.841308, 4.410176, 11.709188], [3.459658, 6.713042, 11.05856], [4.841716, 0.722139, 10.429267], [3.459658, 3.035387, 9.782439], [4.841668, 5.325464, 9.094969], [3.459658, 7.616739, 8.458796], [4.842315, 1.655563, 7.862527], [3.459658, 3.970112, 7.138324], [4.84037, 6.211826, 6.451913], [3.459658, 0.289031, 5.895137], [6.215917, 4.887047, 16.158154], [7.604824, 0.84637, 17.319638], [6.222503, 3.070206, 17.955368], [7.604824, 5.437951, 18.452141], [6.221911, -0.590107, 19.139833], [7.604824, 1.695922, 19.909202], [6.22487, 4.057342, 20.483325], [7.604824, 6.367801, 21.107537], [6.22275, 1.169905, 0.387191], [7.604824, 3.483908, 1.008456], [6.225535, 5.807525, 1.595364], [7.604824, 8.106938, 2.326546], [6.220729, 2.072445, 3.017602], [7.604824, 4.431343, 3.573073], [6.222661, 6.675616, 4.158091], [7.604824, 2.541976, 5.314782], [7.604824, 7.1579, 15.647296], [6.225255, 1.217943, 15.014536], [7.604824, 3.465536, 14.341193], [6.223012, 5.792231, 13.640532], [7.604824, -0.186356, 13.035799], [6.223443, 2.11068, 12.38539], [7.604824, 4.409291, 11.709864], [6.223592, 6.713587, 11.058925], [7.604824, 0.722429, 10.43026], [6.223294, 3.03521, 9.783153], [7.604824, 5.325501, 9.09525], [6.223111, 7.617325, 8.457079], [7.604824, 1.654972, 7.860418], [6.223565, 3.971224, 7.138363], [7.604824, 6.213935, 6.452138], [6.222665, 0.286178, 5.887608]]}, "relaxed_by_dft_angstrom": {"symbols": ["Pd", "Pd", "Pd", "Pd", "Pd", "Pd", "Pd", "Pd", "Pd", "Pd", "Pd", "Pd", "Pd", "Pd", "Pd", "Pd", "Pd", "Pd", "Pd", "Pd", "Pd", "Pd", "Pd", "Pd", "Pd", "Pd", "Pd", "Pd", "Pd", "Pd", "Pd", "Pd", "Pd", "Pd", "Pd", "Pd", "Pd", "Pd", "Pd", "Pd", "Pd", "Pd", "Pd", "Pd", "Pd", "Pd", "Pd", "Pd", "Pd", "Pd", "Pd", "Pd", "Pd", "Pd", "Pd", "Pd", "Pd", "Pd", "Pd", "Pd", "Pd", "Pd", "Pd", "Pd", "Pd", "Pd", "Pd", "Pd", "Pd", "Pd", "Pd", "Sc", "Pd", "Pd", "Pd", "Pd", "Pd", "Pd", "Pd", "Pd", "Pd", "Pd", "Pd", "Pd", "Pd", "Pd", "Pd", "Pd", "Pd", "Pd", "Pd", "Pd", "Pd", "Pd", "Pd", "Pd"], "cell": [[8.290332, 0.0, 0.0], [0.0, 8.290332, 0.0], [0.0, -0.829033, 21.45435]], "positions": [[0.700047, 4.897867, 16.161621], [2.091962, 0.846063, 17.309265], [0.699603, 3.060272, 17.944076], [2.073737, 5.442936, 18.457544], [0.693238, -0.606862, 19.142909], [2.082137, 1.687518, 19.909139], [0.692881, 4.053042, 20.482072], [2.060981, 6.362458, 21.106101], [0.69446, 1.168316, 0.379644], [2.086632, 3.500909, 1.020888], [0.689574, 5.812871, 1.592055], [2.073333, 8.122098, 2.324797], [0.699824, 2.085605, 3.015746], [2.092948, 4.445, 3.595821], [0.698855, 6.690345, 4.151145], [2.075219, 2.542373, 5.319643], [2.076948, 7.163827, 15.629861], [0.694983, 1.218797, 15.022454], [2.079031, 3.466827, 14.344446], [0.695439, 5.793747, 13.634073], [2.076404, -0.186236, 13.025232], [0.696341, 2.115375, 12.39311], [2.077951, 4.409467, 11.712188], [0.695356, 6.708966, 11.047996], [2.077585, 0.725808, 10.438903], [0.696126, 3.034689, 9.78094], [2.077699, 5.322136, 9.089054], [0.695949, 7.615759, 8.458694], [2.076896, 1.652606, 7.866979], [0.695515, 3.970378, 7.138944], [2.078953, 6.213724, 6.444371], [0.695182, 0.290822, 5.892093], [3.459658, 4.893822, 16.169797], [4.827354, 0.846063, 17.309265], [3.459658, 3.069732, 17.96208], [4.84558, 5.442936, 18.457544], [3.459658, -0.606006, 19.144921], [4.83718, 1.687518, 19.909139], [3.459658, 4.055245, 20.489568], [4.858335, 6.362458, 21.106101], [3.459658, 1.166931, 0.386721], [4.832684, 3.500909, 1.020888], [3.459658, 5.835137, 1.597541], [4.845983, 8.122098, 2.324797], [3.459658, 2.073916, 3.02969], [4.826368, 4.445, 3.595821], [3.459658, 6.708943, 4.153322], [4.844098, 2.542373, 5.319643], [4.842368, 7.163827, 15.629861], [3.459658, 1.212787, 15.002362], [4.840286, 3.466827, 14.344446], [3.459658, 5.793679, 13.637049], [4.842913, -0.186236, 13.025232], [3.459658, 2.115482, 12.389916], [4.841365, 4.409467, 11.712188], [3.459658, 6.708025, 11.049147], [4.841731, 0.725808, 10.438903], [3.459658, 3.034915, 9.780937], [4.841617, 5.322136, 9.089054], [3.459658, 7.616116, 8.462711], [4.84242, 1.652606, 7.866979], [3.459658, 3.970073, 7.139327], [4.840364, 6.213724, 6.444371], [3.459658, 0.294359, 5.901184], [6.219269, 4.897867, 16.161621], [7.604824, 0.829083, 17.326275], [6.219714, 3.060272, 17.944076], [7.604824, 5.418321, 18.464089], [6.226078, -0.606862, 19.142909], [7.604824, 1.698897, 19.905069], [6.226436, 4.053042, 20.482072], [7.604824, 6.363665, 21.120045], [6.224857, 1.168316, 0.379644], [7.604824, 3.480912, 1.007537], [6.229742, 5.812871, 1.592055], [7.604824, 8.12149, 2.334414], [6.219493, 2.085605, 3.015746], [7.604824, 4.442334, 3.57354], [6.220462, 6.690345, 4.151145], [7.604824, 2.54433, 5.312688], [7.604824, 7.162366, 15.632366], [6.224333, 1.218797, 15.022454], [7.604824, 3.466795, 14.345506], [6.223878, 5.793747, 13.634073], [7.604824, -0.183885, 13.029478], [6.222976, 2.115375, 12.39311], [7.604824, 4.408321, 11.712566], [6.22396, 6.708966, 11.047996], [7.604824, 0.726528, 10.43855], [6.22319, 3.034689, 9.78094], [7.604824, 5.3221, 9.087821], [6.223368, 7.615759, 8.458694], [7.604824, 1.653183, 7.863976], [6.223802, 3.970378, 7.138944], [7.604824, 6.214872, 6.441251], [6.224135, 0.290822, 5.892093]]}}, {"cell": "clean Σ5(100) twist boundary", "k_mesh": [4, 4, 2], "energy_eV": -698565.9906423743, "stress_GPa": [[2.1605, 0.0, -0.0], [0.0, 2.1605, -0.0], [-0.0, -0.0, -0.3227]], "total_site_moment_bohr_magnetons": 0.0, "start_made_by": "relaxation in the learned potential PET-OMat", "start_angstrom": {"symbols": ["Pd", "Pd", "Pd", "Pd", "Pd", "Pd", "Pd", "Pd", "Pd", "Pd", "Pd", "Pd", "Pd", "Pd", "Pd", "Pd", "Pd", "Pd", "Pd", "Pd", "Pd", "Pd", "Pd", "Pd", "Pd", "Pd", "Pd", "Pd", "Pd", "Pd", "Pd", "Pd", "Pd", "Pd", "Pd", "Pd", "Pd", "Pd", "Pd", "Pd", "Pd", "Pd", "Pd", "Pd", "Pd", "Pd", "Pd", "Pd", "Pd", "Pd", "Pd", "Pd", "Pd", "Pd", "Pd", "Pd", "Pd", "Pd", "Pd", "Pd", "Pd", "Pd", "Pd", "Pd", "Pd", "Pd", "Pd", "Pd", "Pd", "Pd", "Pd", "Pd", "Pd", "Pd", "Pd", "Pd", "Pd", "Pd", "Pd", "Pd", "Pd", "Pd", "Pd", "Pd", "Pd", "Pd", "Pd", "Pd", "Pd", "Pd", "Pd", "Pd", "Pd", "Pd", "Pd", "Pd", "Pd", "Pd", "Pd", "Pd"], "cell": [[8.290332, -2.763444, 0.0], [2.763444, 8.290332, 0.0], [0.0, 0.0, 20.149965]], "positions": [[8.56476, 2.975949, 16.29639], [3.108449, 2.921573, 16.29639], [2.983496, 5.668816, 16.29639], [0.290629, 0.087552, 16.29639], [8.57286, 0.150028, 16.052648], [9.954582, 4.295194, 18.255777], [4.441888, 4.322598, 18.193083], [7.218542, 1.517556, 18.193083], [1.636847, 1.545944, 18.193083], [1.650056, 4.267791, 18.193083], [0.291042, 0.158407, 0.010565], [8.57286, 0.150028, 0.010565], [8.564347, 2.905094, 0.010565], [3.037594, 2.921986, 0.010565], [3.054351, 5.668403, 0.010565], [1.636847, 1.545944, 1.978013], [1.650056, 4.267791, 1.978013], [9.954582, 4.295194, 1.915319], [4.441888, 4.322598, 1.978013], [7.218542, 1.517556, 1.978013], [3.108449, 2.921573, 3.874706], [2.983496, 5.668816, 3.874706], [5.817517, 2.850996, 3.874706], [8.57286, 0.150028, 4.118448], [8.56476, 2.975949, 3.874706], [8.25255, 2.039318, 13.949689], [2.171818, 3.233783, 13.949689], [9.954582, 4.295194, 14.193431], [6.683571, -0.170282, 13.949689], [0.602839, 1.024183, 13.949689], [1.945682, 5.154667, 12.052995], [4.146263, 3.435722, 12.052995], [6.331666, 1.813182, 12.052995], [8.57286, 0.150028, 11.990302], [8.050611, 4.013763, 12.052995], [6.626639, -0.1281, 10.085548], [0.560657, 0.967251, 10.085548], [8.294732, 2.09625, 10.085548], [2.22875, 3.191601, 10.085548], [9.954582, 4.295194, 10.085548], [8.57286, 0.150028, 8.180794], [2.523723, 1.250319, 8.118101], [1.945682, 5.154667, 8.118101], [4.146263, 3.435722, 8.118101], [6.331666, 1.813182, 8.118101], [2.171818, 3.233783, 6.221407], [9.954582, 4.295194, 5.977665], [6.683571, -0.170282, 6.221407], [0.602839, 1.024183, 6.221407], [8.25255, 2.039318, 6.221407], [3.037872, 0.212505, 16.29639], [8.635337, 5.685017, 16.29639], [5.74694, 0.141928, 16.29639], [5.817517, 2.850996, 16.29639], [5.809416, 5.676916, 16.052648], [4.427694, 1.53175, 18.255777], [7.205332, -1.20429, 18.193083], [4.455098, 7.044445, 18.193083], [7.163735, 4.309388, 18.193083], [4.4135, -1.259097, 18.193083], [5.81793, 2.921851, 0.010565], [5.809416, 5.676916, 0.010565], [3.037459, 0.14165, 0.010565], [8.564482, 5.68543, 0.010565], [5.817795, 0.141515, 0.010565], [7.163735, 4.309388, 1.978013], [4.4135, -1.259097, 1.978013], [4.427694, 1.53175, 1.915319], [7.205332, -1.20429, 1.978013], [4.455098, 7.044445, 1.978013], [8.635337, 5.685017, 3.874706], [5.74694, 0.141928, 3.874706], [0.290629, 0.087552, 3.874706], [5.809416, 5.676916, 4.118448], [3.037872, 0.212505, 3.874706], [2.725662, -0.724126, 13.949689], [7.698706, 5.997227, 13.949689], [4.427694, 1.53175, 14.193431], [3.920127, 5.356606, 13.949689], [6.129727, 3.787627, 13.949689], [4.709126, -0.372221, 12.052995], [6.909707, -2.091166, 12.052995], [3.568222, 7.34007, 12.052995], [5.809416, 5.676916, 11.990302], [2.523723, 1.250319, 12.052995], [3.863195, 5.398788, 10.085548], [6.087545, 3.730695, 10.085548], [2.767844, -0.667194, 10.085548], [7.755638, 5.955045, 10.085548], [4.427694, 1.53175, 10.085548], [5.809416, 5.676916, 8.180794], [8.050611, 4.013763, 8.118101], [4.709126, -0.372221, 8.118101], [6.909707, -2.091166, 8.118101], [3.568222, 7.34007, 8.118101], [7.698706, 5.997227, 6.221407], [4.427694, 1.53175, 5.977665], [3.920127, 5.356606, 6.221407], [6.129727, 3.787627, 6.221407], [2.725662, -0.724126, 6.221407]]}, "relaxed_by_dft_angstrom": {"symbols": ["Pd", "Pd", "Pd", "Pd", "Pd", "Pd", "Pd", "Pd", "Pd", "Pd", "Pd", "Pd", "Pd", "Pd", "Pd", "Pd", "Pd", "Pd", "Pd", "Pd", "Pd", "Pd", "Pd", "Pd", "Pd", "Pd", "Pd", "Pd", "Pd", "Pd", "Pd", "Pd", "Pd", "Pd", "Pd", "Pd", "Pd", "Pd", "Pd", "Pd", "Pd", "Pd", "Pd", "Pd", "Pd", "Pd", "Pd", "Pd", "Pd", "Pd", "Pd", "Pd", "Pd", "Pd", "Pd", "Pd", "Pd", "Pd", "Pd", "Pd", "Pd", "Pd", "Pd", "Pd", "Pd", "Pd", "Pd", "Pd", "Pd", "Pd", "Pd", "Pd", "Pd", "Pd", "Pd", "Pd", "Pd", "Pd", "Pd", "Pd", "Pd", "Pd", "Pd", "Pd", "Pd", "Pd", "Pd", "Pd", "Pd", "Pd", "Pd", "Pd", "Pd", "Pd", "Pd", "Pd", "Pd", "Pd", "Pd", "Pd"], "cell": [[8.290332, -2.763444, 0.0], [2.763444, 8.290332, 0.0], [0.0, 0.0, 20.149965]], "positions": [[8.561936, 2.984952, 16.293233], [3.117452, 2.924397, 16.293233], [2.974493, 5.665992, 16.293233], [0.293453, 0.078549, 16.293233], [8.57286, 0.150028, 16.050389], [9.954582, 4.295194, 18.257148], [4.439693, 4.324836, 18.194437], [7.22078, 1.519752, 18.194437], [1.634609, 1.543749, 18.194437], [1.652252, 4.265553, 18.194437], [0.287101, 0.160391, 0.010565], [8.57286, 0.150028, 0.010565], [8.568288, 2.90311, 0.010565], [3.03561, 2.918045, 0.010565], [3.056334, 5.672344, 0.010565], [1.634609, 1.543749, 1.976659], [1.652252, 4.265553, 1.976659], [9.954582, 4.295194, 1.913948], [4.439693, 4.324836, 1.976659], [7.22078, 1.519752, 1.976659], [3.117452, 2.924397, 3.877863], [2.974493, 5.665992, 3.877863], [5.820341, 2.841993, 3.877863], [8.57286, 0.150028, 4.120707], [8.561936, 2.984952, 3.877863], [8.244889, 2.03381, 13.952845], [2.16631, 3.241444, 13.952845], [9.954582, 4.295194, 14.19569], [6.689079, -0.177943, 13.952845], [0.6105, 1.029691, 13.952845], [1.948781, 5.15514, 12.051642], [4.143164, 3.435249, 12.051642], [6.331193, 1.816281, 12.051642], [8.57286, 0.150028, 11.988931], [8.051084, 4.010664, 12.051642], [6.627417, -0.123757, 10.085548], [0.556313, 0.968029, 10.085548], [8.299075, 2.095472, 10.085548], [2.227972, 3.187257, 10.085548], [9.954582, 4.295194, 10.085548], [8.57286, 0.150028, 8.182165], [2.524196, 1.24722, 8.119454], [1.948781, 5.15514, 8.119454], [4.143164, 3.435249, 8.119454], [6.331193, 1.816281, 8.119454], [2.16631, 3.241444, 6.21825], [9.954582, 4.295194, 5.975406], [6.689079, -0.177943, 6.21825], [0.6105, 1.029691, 6.21825], [8.244889, 2.03381, 6.21825], [3.035048, 0.221508, 16.293233], [8.64434, 5.687841, 16.293233], [5.737937, 0.139104, 16.293233], [5.820341, 2.841993, 16.293233], [5.809416, 5.676916, 16.050389], [4.427694, 1.53175, 18.257148], [7.203137, -1.202052, 18.194437], [4.457336, 7.04664, 18.194437], [7.161497, 4.307193, 18.194437], [4.415696, -1.261335, 18.194437], [5.813989, 2.923835, 0.010565], [5.809416, 5.676916, 0.010565], [3.0414, 0.139666, 0.010565], [8.562498, 5.681489, 0.010565], [5.819778, 0.145456, 0.010565], [7.161497, 4.307193, 1.976659], [4.415696, -1.261335, 1.976659], [4.427694, 1.53175, 1.913948], [7.203137, -1.202052, 1.976659], [4.457336, 7.04664, 1.976659], [8.64434, 5.687841, 3.877863], [5.737937, 0.139104, 3.877863], [0.293453, 0.078549, 3.877863], [5.809416, 5.676916, 4.120707], [3.035048, 0.221508, 3.877863], [2.718001, -0.729634, 13.952845], [7.693198, 6.004888, 13.952845], [4.427694, 1.53175, 14.19569], [3.925635, 5.348945, 13.952845], [6.137388, 3.793135, 13.952845], [4.712225, -0.371748, 12.051642], [6.906608, -2.091639, 12.051642], [3.567749, 7.343169, 12.051642], [5.809416, 5.676916, 11.988931], [2.524196, 1.24722, 12.051642], [3.863973, 5.403131, 10.085548], [6.083201, 3.731473, 10.085548], [2.772187, -0.667972, 10.085548], [7.75486, 5.950701, 10.085548], [4.427694, 1.53175, 10.085548], [5.809416, 5.676916, 8.182165], [8.051084, 4.010664, 8.119454], [4.712225, -0.371748, 8.119454], [6.906608, -2.091639, 8.119454], [3.567749, 7.343169, 8.119454], [7.693198, 6.004888, 6.21825], [4.427694, 1.53175, 5.975406], [3.925635, 5.348945, 6.21825], [6.137388, 3.793135, 6.21825], [2.718001, -0.729634, 6.21825]]}}, {"cell": "Σ5(100) twist boundary with one Sc", "site": "in place of one Pd, 0.1 Å from site 3, with like sites only 2.72 Å apart, 12 neighbours at 2.70–2.86 Å and the next at 3.83", "energy_from_the_grain_eV": -0.079, "k_mesh": [4, 4, 2], "energy_eV": -693724.7814759144, "stress_GPa": [[1.7862, -0.0099, -0.075], [-0.0099, 1.8287, -0.0907], [-0.075, -0.0907, -0.6265]], "total_site_moment_bohr_magnetons": 0.0, "start_made_by": "relaxation in the learned potential PET-OMat", "start_angstrom": {"symbols": ["Pd", "Pd", "Pd", "Pd", "Pd", "Pd", "Pd", "Pd", "Pd", "Pd", "Pd", "Pd", "Pd", "Pd", "Pd", "Pd", "Pd", "Pd", "Pd", "Pd", "Pd", "Pd", "Pd", "Pd", "Pd", "Pd", "Pd", "Pd", "Pd", "Pd", "Pd", "Pd", "Pd", "Pd", "Pd", "Pd", "Pd", "Pd", "Pd", "Pd", "Pd", "Pd", "Pd", "Pd", "Pd", "Pd", "Pd", "Pd", "Pd", "Pd", "Pd", "Pd", "Pd", "Pd", "Pd", "Pd", "Pd", "Pd", "Pd", "Pd", "Pd", "Pd", "Pd", "Pd", "Pd", "Pd", "Pd", "Pd", "Pd", "Pd", "Pd", "Pd", "Pd", "Pd", "Pd", "Pd", "Pd", "Pd", "Pd", "Pd", "Sc", "Pd", "Pd", "Pd", "Pd", "Pd", "Pd", "Pd", "Pd", "Pd", "Pd", "Pd", "Pd", "Pd", "Pd", "Pd", "Pd", "Pd", "Pd", "Pd"], "cell": [[8.290332, -2.763444, 0.0], [2.763444, 8.290332, 0.0], [0.0, 0.0, 20.149965]], "positions": [[8.574679, 3.007869, 16.294564], [3.125144, 2.957958, 16.300492], [2.9911, 5.695931, 16.305916], [0.314822, 0.103304, 16.306197], [8.595111, 0.172064, 16.079511], [9.969102, 4.319891, 18.264939], [4.453969, 4.348081, 18.204655], [7.235799, 1.548458, 18.205401], [1.653643, 1.570162, 18.206237], [1.666399, 4.295621, 18.208703], [0.302469, 0.183113, 0.018033], [8.587419, 0.174385, 0.019662], [8.581689, 2.928862, 0.01851], [3.049351, 2.941807, 0.019856], [3.070562, 5.696415, 0.017644], [1.647813, 1.564916, 1.983167], [1.663905, 4.286382, 1.981835], [9.964867, 4.317615, 1.91879], [4.453063, 4.345589, 1.978308], [7.233887, 1.542183, 1.980065], [3.132745, 2.946391, 3.880642], [2.985744, 5.6875, 3.871323], [5.831469, 2.86024, 3.875952], [8.578354, 0.16069, 4.120782], [8.570889, 3.005281, 3.881049], [8.23667, 2.026733, 13.961736], [2.146636, 3.221411, 13.955525], [9.961992, 4.290207, 14.199535], [6.689995, -0.197152, 13.970983], [0.599256, 1.019799, 13.952809], [1.935341, 5.137439, 12.054915], [4.123016, 3.395725, 12.054036], [6.311685, 1.7878, 12.05659], [8.539582, 0.144405, 11.991374], [8.04912, 4.010066, 12.054566], [6.605496, -0.138884, 10.090223], [0.543371, 0.954523, 10.085346], [8.286336, 2.079608, 10.084889], [2.215843, 3.172258, 10.08689], [9.944033, 4.279093, 10.087744], [8.575149, 0.140126, 8.173443], [2.51644, 1.233368, 8.120485], [1.937907, 5.14171, 8.112398], [4.130073, 3.432698, 8.110702], [6.318122, 1.798254, 8.119927], [2.160564, 3.22869, 6.211357], [9.943845, 4.291005, 5.967917], [6.675344, -0.196703, 6.217778], [0.599386, 1.024847, 6.22212], [8.229409, 2.015806, 6.205872], [3.055397, 0.248558, 16.303124], [8.673998, 5.722892, 16.303923], [5.755594, 0.172629, 16.309589], [5.828567, 2.865724, 16.306489], [5.825549, 5.685576, 16.061154], [4.440405, 1.557333, 18.268599], [7.221809, -1.17523, 18.209313], [4.474738, 7.070545, 18.203323], [7.179828, 4.333153, 18.199788], [4.43179, -1.238442, 18.199479], [5.828488, 2.948023, 0.017607], [5.8255, 5.699924, 0.015809], [3.055865, 0.161957, 0.016961], [8.577139, 5.705676, 0.016589], [5.833205, 0.169269, 0.017234], [7.175354, 4.331075, 1.981892], [4.428364, -1.240122, 1.981409], [4.438617, 1.552188, 1.917869], [7.215315, -1.18161, 1.979835], [4.471327, 7.068224, 1.978642], [8.6561, 5.714478, 3.88494], [5.750625, 0.163033, 3.875375], [0.30458, 0.093802, 3.877784], [5.8157, 5.691093, 4.120622], [3.045966, 0.238665, 3.882461], [2.680259, -0.757786, 13.984258], [7.678482, 5.957761, 13.961262], [4.416782, 1.523688, 14.199237], [3.908503, 5.303393, 13.961345], [6.119922, 3.762671, 13.946425], [4.680366, -0.38904, 12.103176], [6.898039, -2.099434, 12.054367], [3.578197, 7.313461, 12.056215], [5.798879, 5.651608, 11.994247], [2.506433, 1.220548, 12.057697], [3.851572, 5.385908, 10.086167], [6.071851, 3.713177, 10.085717], [2.761375, -0.686874, 10.089745], [7.742055, 5.94096, 10.093848], [4.411858, 1.509187, 10.091191], [5.797295, 5.666295, 8.182224], [8.042803, 3.985114, 8.109984], [4.697684, -0.387129, 8.126105], [6.88913, -2.102224, 8.124231], [3.543003, 7.329562, 8.107917], [7.679023, 5.989787, 6.220735], [4.424604, 1.525848, 5.975816], [3.916444, 5.341832, 6.208771], [6.124693, 3.784048, 6.222655], [2.706787, -0.734655, 6.214626]]}, "relaxed_by_dft_angstrom": {"symbols": ["Pd", "Pd", "Pd", "Pd", "Pd", "Pd", "Pd", "Pd", "Pd", "Pd", "Pd", "Pd", "Pd", "Pd", "Pd", "Pd", "Pd", "Pd", "Pd", "Pd", "Pd", "Pd", "Pd", "Pd", "Pd", "Pd", "Pd", "Pd", "Pd", "Pd", "Pd", "Pd", "Pd", "Pd", "Pd", "Pd", "Pd", "Pd", "Pd", "Pd", "Pd", "Pd", "Pd", "Pd", "Pd", "Pd", "Pd", "Pd", "Pd", "Pd", "Pd", "Pd", "Pd", "Pd", "Pd", "Pd", "Pd", "Pd", "Pd", "Pd", "Pd", "Pd", "Pd", "Pd", "Pd", "Pd", "Pd", "Pd", "Pd", "Pd", "Pd", "Pd", "Pd", "Pd", "Pd", "Pd", "Pd", "Pd", "Pd", "Pd", "Sc", "Pd", "Pd", "Pd", "Pd", "Pd", "Pd", "Pd", "Pd", "Pd", "Pd", "Pd", "Pd", "Pd", "Pd", "Pd", "Pd", "Pd", "Pd", "Pd"], "cell": [[8.290332, -2.763444, 0.0], [2.763444, 8.290332, 0.0], [0.0, 0.0, 20.149965]], "positions": [[8.575902, 3.012146, 16.293357], [3.12141, 2.950606, 16.302547], [2.993339, 5.69447, 16.306839], [0.316686, 0.106954, 16.305641], [8.598036, 0.173513, 16.078595], [9.968089, 4.32142, 18.261261], [4.453858, 4.345995, 18.204635], [7.236775, 1.550675, 18.204948], [1.655472, 1.568503, 18.20568], [1.665954, 4.295456, 18.207581], [0.302349, 0.182507, 0.017246], [8.587743, 0.175766, 0.019185], [8.581632, 2.930799, 0.017575], [3.050199, 2.940865, 0.02036], [3.069177, 5.695437, 0.017177], [1.647482, 1.564552, 1.982757], [1.663893, 4.286179, 1.981529], [9.964643, 4.317756, 1.918468], [4.454341, 4.345277, 1.978645], [7.234131, 1.543073, 1.98042], [3.132427, 2.945328, 3.879319], [2.987348, 5.688428, 3.870897], [5.83197, 2.860178, 3.876654], [8.579052, 0.158167, 4.118461], [8.572425, 3.003124, 3.881208], [8.238573, 2.032055, 13.960827], [2.148951, 3.222229, 13.955271], [9.965295, 4.294695, 14.197789], [6.674284, -0.190061, 13.966465], [0.585542, 1.023362, 13.948727], [1.934408, 5.140038, 12.054957], [4.120935, 3.40258, 12.052423], [6.305804, 1.782058, 12.058453], [8.541081, 0.146678, 11.995304], [8.046667, 4.00743, 12.052049], [6.605486, -0.140794, 10.090657], [0.54591, 0.956245, 10.088579], [8.284595, 2.079075, 10.087479], [2.214031, 3.169332, 10.088988], [9.945005, 4.28192, 10.08817], [8.577205, 0.139373, 8.172767], [2.517651, 1.233875, 8.119177], [1.938067, 5.141098, 8.112462], [4.132583, 3.432082, 8.11348], [6.319382, 1.794572, 8.121622], [2.163437, 3.226117, 6.211], [9.945752, 4.290523, 5.970155], [6.677447, -0.198609, 6.219889], [0.601682, 1.022584, 6.220167], [8.232795, 2.015167, 6.206319], [3.060212, 0.235426, 16.307965], [8.674314, 5.729531, 16.297367], [5.764197, 0.176113, 16.313337], [5.830339, 2.869267, 16.305252], [5.821532, 5.681893, 16.060349], [4.442003, 1.558274, 18.267973], [7.224345, -1.174029, 18.209437], [4.47256, 7.068473, 18.203033], [7.180409, 4.336332, 18.197631], [4.432675, -1.237675, 18.198517], [5.829102, 2.947527, 0.017968], [5.825734, 5.699234, 0.014826], [3.055341, 0.160947, 0.016364], [8.577007, 5.70731, 0.015454], [5.832474, 0.169314, 0.017687], [7.175664, 4.33171, 1.98238], [4.427519, -1.240491, 1.983165], [4.438152, 1.550553, 1.919412], [7.214306, -1.181032, 1.978795], [4.471494, 7.067731, 1.978518], [8.65535, 5.713707, 3.886273], [5.752639, 0.163001, 3.877437], [0.302419, 0.094536, 3.876173], [5.816668, 5.6888, 4.12333], [3.045159, 0.237072, 3.884459], [2.684845, -0.750664, 13.981151], [7.675515, 5.94995, 13.954725], [4.412078, 1.529398, 14.200392], [3.906137, 5.313441, 13.959907], [6.112412, 3.760847, 13.939985], [4.676473, -0.39007, 12.099487], [6.89433, -2.095779, 12.05436], [3.575764, 7.316186, 12.054465], [5.797592, 5.652929, 11.993649], [2.508621, 1.220148, 12.062593], [3.850854, 5.384322, 10.086375], [6.071169, 3.710945, 10.088086], [2.759628, -0.686296, 10.089565], [7.741273, 5.944036, 10.096051], [4.409915, 1.505448, 10.091573], [5.797676, 5.664697, 8.182928], [8.041904, 3.983834, 8.114086], [4.697078, -0.38939, 8.125548], [6.892118, -2.101996, 8.125952], [3.544733, 7.329399, 8.108342], [7.683283, 5.983955, 6.224901], [4.427598, 1.526684, 5.977681], [3.917072, 5.33988, 6.208601], [6.125238, 3.781035, 6.224591], [2.712642, -0.737602, 6.216902]]}}, {"cell": "Σ5(100) twist boundary with one Sc", "site": "in place of one Pd, 0.1 Å from site 1, with like sites only 2.55 Å apart, 10 neighbours at 2.50–2.84 Å and the next at 3.37", "energy_from_the_grain_eV": 0.022, "k_mesh": [4, 4, 2], "energy_eV": -693724.6798679815, "stress_GPa": [[1.8548, 0.0139, -0.0474], [0.0139, 1.7774, -0.0718], [-0.0474, -0.0718, -0.6198]], "total_site_moment_bohr_magnetons": 0.0, "start_made_by": "relaxation in the learned potential PET-OMat", "start_angstrom": {"symbols": ["Pd", "Pd", "Pd", "Pd", "Pd", "Pd", "Pd", "Pd", "Pd", "Pd", "Pd", "Pd", "Pd", "Pd", "Pd", "Pd", "Pd", "Pd", "Pd", "Pd", "Pd", "Pd", "Pd", "Pd", "Pd", "Pd", "Pd", "Pd", "Pd", "Pd", "Pd", "Pd", "Pd", "Pd", "Pd", "Pd", "Pd", "Pd", "Pd", "Pd", "Pd", "Pd", "Pd", "Pd", "Pd", "Pd", "Pd", "Pd", "Pd", "Pd", "Pd", "Sc", "Pd", "Pd", "Pd", "Pd", "Pd", "Pd", "Pd", "Pd", "Pd", "Pd", "Pd", "Pd", "Pd", "Pd", "Pd", "Pd", "Pd", "Pd", "Pd", "Pd", "Pd", "Pd", "Pd", "Pd", "Pd", "Pd", "Pd", "Pd", "Pd", "Pd", "Pd", "Pd", "Pd", "Pd", "Pd", "Pd", "Pd", "Pd", "Pd", "Pd", "Pd", "Pd", "Pd", "Pd", "Pd", "Pd", "Pd", "Pd"], "cell": [[8.290332, -2.763444, 0.0], [2.763444, 8.290332, 0.0], [0.0, 0.0, 20.149965]], "positions": [[8.568764, 3.001009, 16.293784], [3.133781, 2.942043, 16.299461], [2.961247, 5.671009, 16.300904], [0.315978, 0.052784, 16.292099], [8.568135, 0.107706, 16.048166], [9.958982, 4.313863, 18.255251], [4.453874, 4.349584, 18.210242], [7.239384, 1.551591, 18.210825], [1.648276, 1.554968, 18.191084], [1.663264, 4.276581, 18.203679], [0.29652, 0.180303, 0.016054], [8.593385, 0.174316, 0.027889], [8.584766, 2.92786, 0.020142], [3.047002, 2.937267, 0.026762], [3.079161, 5.685486, 0.028486], [1.640001, 1.568201, 1.995989], [1.668993, 4.288762, 1.993958], [9.967443, 4.315864, 1.923651], [4.458938, 4.340488, 1.992977], [7.235967, 1.538471, 1.985135], [3.131884, 2.946098, 3.894273], [2.988518, 5.687013, 3.882732], [5.834755, 2.855087, 3.882954], [8.576795, 0.161784, 4.129516], [8.574354, 3.00296, 3.8891], [8.23256, 2.007301, 13.963473], [2.160912, 3.218372, 13.958464], [9.943721, 4.272626, 14.188952], [6.66382, -0.207463, 13.965053], [0.586089, 1.014934, 13.944924], [1.93775, 5.128385, 12.052567], [4.132744, 3.418938, 12.052921], [6.321334, 1.798502, 12.053554], [8.556974, 0.134192, 11.992456], [8.039751, 3.984278, 12.043762], [6.612515, -0.136527, 10.08531], [0.544622, 0.953711, 10.087061], [8.286807, 2.0764, 10.084118], [2.214532, 3.168964, 10.085199], [9.941136, 4.279096, 10.087505], [8.559696, 0.13792, 8.184391], [2.513603, 1.234592, 8.121351], [1.934276, 5.143885, 8.119981], [4.129611, 3.423777, 8.121127], [6.319299, 1.804437, 8.120897], [2.153144, 3.230143, 6.224981], [9.948059, 4.29205, 5.982434], [6.677624, -0.19046, 6.222556], [0.597378, 1.023574, 6.228044], [8.231035, 2.027637, 6.219302], [3.09212, 0.23651, 16.294501], [8.657223, 5.743332, 16.237902], [5.769096, 0.218379, 16.324631], [5.839604, 2.922607, 16.311624], [5.822145, 5.712616, 16.048598], [4.440193, 1.560753, 18.275154], [7.21374, -1.195, 18.181904], [4.474096, 7.064396, 18.203211], [7.187144, 4.352976, 18.193577], [4.438962, -1.234891, 18.192736], [5.824209, 2.939897, 0.033483], [5.829849, 5.699591, 0.022048], [3.043322, 0.168967, 0.029975], [8.57829, 5.704576, 0.011993], [5.833518, 0.164962, 0.019474], [7.179823, 4.327718, 1.98838], [4.428057, -1.244116, 1.986808], [4.432803, 1.545663, 1.930476], [7.212495, -1.184342, 1.984118], [4.470817, 7.066287, 1.985788], [8.656664, 5.710037, 3.89185], [5.749035, 0.158009, 3.881636], [0.302418, 0.092468, 3.884748], [5.817376, 5.688242, 4.130017], [3.044267, 0.237233, 3.888286], [2.706994, -0.735798, 13.958751], [7.690663, 5.976385, 13.927011], [4.438524, 1.5298, 14.205444], [3.920536, 5.328434, 13.963189], [6.136395, 3.782749, 13.944602], [4.694474, -0.376737, 12.050522], [6.893953, -2.105848, 12.043636], [3.554226, 7.325723, 12.055282], [5.775853, 5.661718, 11.977649], [2.512342, 1.234544, 12.056105], [3.842594, 5.388277, 10.07914], [6.069141, 3.717884, 10.084538], [2.758548, -0.678582, 10.086408], [7.739314, 5.937906, 10.087898], [4.415303, 1.521354, 10.083811], [5.795838, 5.66829, 8.186593], [8.039004, 3.99856, 8.1247], [4.699417, -0.382221, 8.121185], [6.892719, -2.102994, 8.125668], [3.554653, 7.332345, 8.121935], [7.681432, 5.992985, 6.226796], [4.422124, 1.52779, 5.979979], [3.914555, 5.338096, 6.223389], [6.124954, 3.787807, 6.227608], [2.70449, -0.73604, 6.218936]]}, "relaxed_by_dft_angstrom": {"symbols": ["Pd", "Pd", "Pd", "Pd", "Pd", "Pd", "Pd", "Pd", "Pd", "Pd", "Pd", "Pd", "Pd", "Pd", "Pd", "Pd", "Pd", "Pd", "Pd", "Pd", "Pd", "Pd", "Pd", "Pd", "Pd", "Pd", "Pd", "Pd", "Pd", "Pd", "Pd", "Pd", "Pd", "Pd", "Pd", "Pd", "Pd", "Pd", "Pd", "Pd", "Pd", "Pd", "Pd", "Pd", "Pd", "Pd", "Pd", "Pd", "Pd", "Pd", "Pd", "Sc", "Pd", "Pd", "Pd", "Pd", "Pd", "Pd", "Pd", "Pd", "Pd", "Pd", "Pd", "Pd", "Pd", "Pd", "Pd", "Pd", "Pd", "Pd", "Pd", "Pd", "Pd", "Pd", "Pd", "Pd", "Pd", "Pd", "Pd", "Pd", "Pd", "Pd", "Pd", "Pd", "Pd", "Pd", "Pd", "Pd", "Pd", "Pd", "Pd", "Pd", "Pd", "Pd", "Pd", "Pd", "Pd", "Pd", "Pd", "Pd"], "cell": [[8.290332, -2.763444, 0.0], [2.763444, 8.290332, 0.0], [0.0, 0.0, 20.149965]], "positions": [[8.571489, 2.996727, 16.294649], [3.129558, 2.939033, 16.302609], [2.965371, 5.663233, 16.304542], [0.311804, 0.047831, 16.288648], [8.570105, 0.103114, 16.048583], [9.959769, 4.311837, 18.252374], [4.45398, 4.347358, 18.214511], [7.238953, 1.553581, 18.211112], [1.647903, 1.551397, 18.193381], [1.662858, 4.274014, 18.206102], [0.294705, 0.180374, 0.014847], [8.591746, 0.17395, 0.026843], [8.585844, 2.928433, 0.016477], [3.047122, 2.934631, 0.030241], [3.080865, 5.681956, 0.031206], [1.63775, 1.567565, 1.99755], [1.669993, 4.288528, 1.994392], [9.967331, 4.316937, 1.918721], [4.46335, 4.338947, 1.996183], [7.235096, 1.537567, 1.983619], [3.132481, 2.944387, 3.89519], [2.991372, 5.688511, 3.882981], [5.837931, 2.851451, 3.883085], [8.576692, 0.161745, 4.12812], [8.578531, 2.999721, 3.886753], [8.222796, 2.016357, 13.966688], [2.153986, 3.225279, 13.962859], [9.939772, 4.275354, 14.188864], [6.665517, -0.202666, 13.96017], [0.589508, 1.011338, 13.945895], [1.93145, 5.132546, 12.051589], [4.128111, 3.423029, 12.054514], [6.318404, 1.801254, 12.053549], [8.560523, 0.138417, 11.993854], [8.037435, 3.986607, 12.044274], [6.614015, -0.137754, 10.089001], [0.548034, 0.953883, 10.087476], [8.284376, 2.077495, 10.083104], [2.213927, 3.170264, 10.084357], [9.940995, 4.280435, 10.087565], [8.560302, 0.136953, 8.183825], [2.514749, 1.233769, 8.121667], [1.932803, 5.14404, 8.119358], [4.130429, 3.423009, 8.121212], [6.321092, 1.804391, 8.121793], [2.153868, 3.227275, 6.225751], [9.950362, 4.293192, 5.982917], [6.678955, -0.192038, 6.222261], [0.597976, 1.021189, 6.2279], [8.231399, 2.02788, 6.21882], [3.087049, 0.237948, 16.293446], [8.648613, 5.738225, 16.243941], [5.775242, 0.228654, 16.321233], [5.837384, 2.931051, 16.312967], [5.814859, 5.716576, 16.049824], [4.439433, 1.563021, 18.27424], [7.21198, -1.197297, 18.171055], [4.471111, 7.063544, 18.20559], [7.18786, 4.35691, 18.188702], [4.435982, -1.231338, 18.182108], [5.826596, 2.939004, 0.034944], [5.831359, 5.699634, 0.020638], [3.041679, 0.166062, 0.030862], [8.576913, 5.707331, 0.003912], [5.831264, 0.163806, 0.012393], [7.183425, 4.327454, 1.985285], [4.426736, -1.245424, 1.986186], [4.431093, 1.541973, 1.931873], [7.208887, -1.184218, 1.979362], [4.469785, 7.065087, 1.987602], [8.655772, 5.705842, 3.890553], [5.747961, 0.155136, 3.881715], [0.298448, 0.09504, 3.882891], [5.81922, 5.684544, 4.130631], [3.041235, 0.234967, 3.890043], [2.722125, -0.740388, 13.957035], [7.711114, 5.963813, 13.939078], [4.436493, 1.534503, 14.204632], [3.910318, 5.339866, 13.959885], [6.123907, 3.789107, 13.943338], [4.696336, -0.378077, 12.053608], [6.899067, -2.105259, 12.044205], [3.559004, 7.325792, 12.055139], [5.779856, 5.663326, 11.979844], [2.513225, 1.235378, 12.059134], [3.842761, 5.388084, 10.079343], [6.068685, 3.721653, 10.085399], [2.759505, -0.678547, 10.086137], [7.741089, 5.940384, 10.090692], [4.416645, 1.522869, 10.085054], [5.797179, 5.669345, 8.186279], [8.038763, 4.000114, 8.124552], [4.701165, -0.381869, 8.122265], [6.894355, -2.102783, 8.126378], [3.555075, 7.331025, 8.122272], [7.683724, 5.991494, 6.226536], [4.425484, 1.525972, 5.980877], [3.914174, 5.337206, 6.224642], [6.123984, 3.786575, 6.228273], [2.707167, -0.737783, 6.220614]]}}, {"cell": "Σ5(100) twist boundary with one Sc", "site": "in place of one Pd, 0.0 Å from site 2, 12 neighbours at 2.85–2.86 Å and the next at 3.83", "energy_from_the_grain_eV": 0.049, "k_mesh": [4, 4, 2], "energy_eV": -693724.6511409014, "stress_GPa": [[1.7909, 0.0, -0.0], [0.0, 1.7909, -0.0], [-0.0, -0.0, -0.7253]], "total_site_moment_bohr_magnetons": 0.0, "start_made_by": "relaxation in the learned potential PET-OMat", "start_angstrom": {"symbols": ["Pd", "Pd", "Pd", "Pd", "Pd", "Pd", "Pd", "Pd", "Pd", "Pd", "Pd", "Pd", "Pd", "Pd", "Pd", "Pd", "Pd", "Pd", "Pd", "Pd", "Pd", "Pd", "Pd", "Pd", "Pd", "Pd", "Pd", "Pd", "Pd", "Pd", "Pd", "Pd", "Pd", "Pd", "Pd", "Pd", "Pd", "Pd", "Pd", "Pd", "Pd", "Pd", "Pd", "Pd", "Pd", "Pd", "Pd", "Pd", "Pd", "Pd", "Pd", "Pd", "Pd", "Pd", "Pd", "Pd", "Pd", "Pd", "Pd", "Pd", "Pd", "Pd", "Pd", "Pd", "Pd", "Pd", "Pd", "Pd", "Pd", "Pd", "Pd", "Pd", "Pd", "Pd", "Pd", "Pd", "Pd", "Sc", "Pd", "Pd", "Pd", "Pd", "Pd", "Pd", "Pd", "Pd", "Pd", "Pd", "Pd", "Pd", "Pd", "Pd", "Pd", "Pd", "Pd", "Pd", "Pd", "Pd", "Pd", "Pd"], "cell": [[8.290332, -2.763444, 0.0], [2.763444, 8.290332, 0.0], [0.0, 0.0, 20.149965]], "positions": [[8.552429, 2.999102, 16.307501], [3.120837, 2.919025, 16.298609], [2.964529, 5.659237, 16.307501], [0.304394, 0.071337, 16.307501], [8.573577, 0.153497, 16.047198], [9.955299, 4.298663, 18.2703], [4.436545, 4.323583, 18.204404], [7.216776, 1.527085, 18.204404], [1.640047, 1.543353, 18.204404], [1.638139, 4.270357, 18.210124], [0.29381, 0.15808, 0.024918], [8.573577, 0.153497, 0.022914], [8.563013, 2.912359, 0.024918], [3.033282, 2.919634, 0.023062], [3.051271, 5.669821, 0.024918], [1.636483, 1.545843, 1.986202], [1.650301, 4.268178, 1.985737], [9.955299, 4.298663, 1.924878], [4.439035, 4.327148, 1.986202], [7.22034, 1.524595, 1.986202], [3.118287, 2.927213, 3.883169], [2.973933, 5.667763, 3.88333], [5.820405, 2.845344, 3.883169], [8.573577, 0.153497, 4.12658], [8.560955, 2.989698, 3.88333], [8.212112, 2.054203, 13.965724], [2.1535, 3.243785, 13.94722], [9.955299, 4.298663, 14.20917], [6.703323, -0.173346, 13.94722], [0.644711, 1.016236, 13.965724], [1.940859, 5.16071, 12.056202], [4.139089, 3.437587, 12.051432], [6.330779, 1.824541, 12.051432], [8.573577, 0.153497, 11.990099], [8.053903, 4.022771, 12.056202], [6.629278, -0.121071, 10.084245], [0.547387, 0.968577, 10.077345], [8.309435, 2.101861, 10.077345], [2.227545, 3.191508, 10.084245], [9.955299, 4.298663, 10.081137], [8.573577, 0.153497, 8.180831], [2.525639, 1.251781, 8.121405], [1.955272, 5.16029, 8.112241], [4.144974, 3.437991, 8.121405], [6.331184, 1.818657, 8.121405], [2.169225, 3.244341, 6.220799], [9.955299, 4.298663, 5.971851], [6.687598, -0.173903, 6.220799], [0.611542, 1.036454, 6.21944], [8.245281, 2.033984, 6.21944], [3.044606, 0.227644, 16.298609], [8.655738, 5.701534, 16.307501], [5.735986, 0.151413, 16.298609], [5.812217, 2.842794, 16.298609], [5.810133, 5.680385, 16.047198], [4.428411, 1.535219, 18.272105], [7.218684, -1.199919, 18.210124], [4.456717, 7.035279, 18.210124], [7.16355, 4.325491, 18.210124], [4.420278, -1.253145, 18.204404], [5.812826, 2.930349, 0.023062], [5.810133, 5.680385, 0.022914], [3.043997, 0.140089, 0.023062], [8.568995, 5.690949, 0.024918], [5.82354, 0.150805, 0.023062], [7.16137, 4.313329, 1.985737], [4.417787, -1.25671, 1.986202], [4.428411, 1.535219, 1.922815], [7.206522, -1.197739, 1.985737], [4.458897, 7.047441, 1.985737], [8.646334, 5.693007, 3.88333], [5.738536, 0.143225, 3.883169], [0.295867, 0.080741, 3.88333], [5.810133, 5.680385, 4.12658], [3.036418, 0.225095, 3.883169], [2.719846, -0.739692, 13.94722], [7.710839, 6.041851, 13.965724], [4.428411, 1.535219, 14.168979], [3.909428, 5.318919, 13.965724], [6.136977, 3.81013, 13.94722], [4.717734, -0.367149, 12.051432], [6.915963, -2.090272, 12.056202], [3.566364, 7.337999, 12.056202], [5.810133, 5.680385, 11.990099], [2.526044, 1.245897, 12.051432], [3.86177, 5.416243, 10.077345], [6.0847, 3.736086, 10.084245], [2.772122, -0.665648, 10.084245], [7.758497, 5.944526, 10.077345], [4.428411, 1.535219, 10.09129], [5.810133, 5.680385, 8.180831], [8.053483, 4.008359, 8.112241], [4.711849, -0.367553, 8.121405], [6.901551, -2.089852, 8.112241], [3.566784, 7.352412, 8.112241], [7.690621, 6.008681, 6.21944], [4.428411, 1.535219, 5.97898], [3.929646, 5.352089, 6.21944], [6.137534, 3.794406, 6.220799], [2.719289, -0.723967, 6.220799]]}, "relaxed_by_dft_angstrom": {"symbols": ["Pd", "Pd", "Pd", "Pd", "Pd", "Pd", "Pd", "Pd", "Pd", "Pd", "Pd", "Pd", "Pd", "Pd", "Pd", "Pd", "Pd", "Pd", "Pd", "Pd", "Pd", "Pd", "Pd", "Pd", "Pd", "Pd", "Pd", "Pd", "Pd", "Pd", "Pd", "Pd", "Pd", "Pd", "Pd", "Pd", "Pd", "Pd", "Pd", "Pd", "Pd", "Pd", "Pd", "Pd", "Pd", "Pd", "Pd", "Pd", "Pd", "Pd", "Pd", "Pd", "Pd", "Pd", "Pd", "Pd", "Pd", "Pd", "Pd", "Pd", "Pd", "Pd", "Pd", "Pd", "Pd", "Pd", "Pd", "Pd", "Pd", "Pd", "Pd", "Pd", "Pd", "Pd", "Pd", "Pd", "Pd", "Sc", "Pd", "Pd", "Pd", "Pd", "Pd", "Pd", "Pd", "Pd", "Pd", "Pd", "Pd", "Pd", "Pd", "Pd", "Pd", "Pd", "Pd", "Pd", "Pd", "Pd", "Pd", "Pd"], "cell": [[8.290332, -2.763444, 0.0], [2.763444, 8.290332, 0.0], [0.0, 0.0, 20.149965]], "positions": [[8.557221, 2.991155, 16.309041], [3.118834, 2.917013, 16.299248], [2.972475, 5.664029, 16.309041], [0.299601, 0.079283, 16.309041], [8.573577, 0.153497, 16.048582], [9.955299, 4.298663, 18.271301], [4.438637, 4.324046, 18.202947], [7.217238, 1.524994, 18.202947], [1.639585, 1.545445, 18.202947], [1.639937, 4.273262, 18.213218], [0.29606, 0.156449, 0.027094], [8.573577, 0.153497, 0.023018], [8.560763, 2.913989, 0.027094], [3.033616, 2.918402, 0.020399], [3.049642, 5.667571, 0.027094], [1.638498, 1.54421, 1.98544], [1.646975, 4.267623, 1.985882], [9.955299, 4.298663, 1.927443], [4.437402, 4.325132, 1.98544], [7.218324, 1.526228, 1.98544], [3.115123, 2.923478, 3.882972], [2.972142, 5.664273, 3.883652], [5.816671, 2.848507, 3.882972], [8.573577, 0.153497, 4.125907], [8.557465, 2.991488, 3.883652], [8.219864, 2.055322, 13.963064], [2.15843, 3.240543, 13.946826], [9.955299, 4.298663, 14.21053], [6.698393, -0.170104, 13.946826], [0.636958, 1.015116, 13.963064], [1.939543, 5.16164, 12.054107], [4.141182, 3.439707, 12.053822], [6.332899, 1.822449, 12.053822], [8.573577, 0.153497, 11.989509], [8.054833, 4.024087, 12.054107], [6.627657, -0.122031, 10.086236], [0.548753, 0.969372, 10.077079], [8.30807, 2.101067, 10.077079], [2.229166, 3.192469, 10.086236], [9.955299, 4.298663, 10.076243], [8.573577, 0.153497, 8.180439], [2.526009, 1.253435, 8.122711], [1.955543, 5.159597, 8.111459], [4.146627, 3.437621, 8.122711], [6.330814, 1.817004, 8.122711], [2.170775, 3.244009, 6.221851], [9.955299, 4.298663, 5.971583], [6.686047, -0.17357, 6.221851], [0.6095, 1.037641, 6.21921], [8.247322, 2.032798, 6.21921], [3.046618, 0.225642, 16.299248], [8.647791, 5.696741, 16.309041], [5.737988, 0.153426, 16.299248], [5.810205, 2.844796, 16.299248], [5.810133, 5.680385, 16.048582], [4.428411, 1.535219, 18.267625], [7.216886, -1.202824, 18.213218], [4.453812, 7.037077, 18.213218], [7.166454, 4.323693, 18.213218], [4.418186, -1.253607, 18.202947], [5.811594, 2.930015, 0.020399], [5.810133, 5.680385, 0.023018], [3.045228, 0.140423, 0.020399], [8.570625, 5.693199, 0.027094], [5.823207, 0.152036, 0.020399], [7.160816, 4.316655, 1.985882], [4.41942, -1.254694, 1.98544], [4.428411, 1.535219, 1.922317], [7.209847, -1.197185, 1.985882], [4.459451, 7.044115, 1.985882], [8.648124, 5.696497, 3.883652], [5.741699, 0.14696, 3.882972], [0.299357, 0.07895, 3.883652], [5.810133, 5.680385, 4.125907], [3.040152, 0.221931, 3.882972], [2.723088, -0.734763, 13.946826], [7.711959, 6.034098, 13.963064], [4.428411, 1.535219, 14.159062], [3.908308, 5.326672, 13.963064], [6.133735, 3.805201, 13.946826], [4.715641, -0.369269, 12.053822], [6.917279, -2.091202, 12.054107], [3.565434, 7.336683, 12.054107], [5.810133, 5.680385, 11.989509], [2.523923, 1.247989, 12.053822], [3.862564, 5.414878, 10.077079], [6.085661, 3.734464, 10.086236], [2.771161, -0.664026, 10.086236], [7.757703, 5.945892, 10.077079], [4.428411, 1.535219, 10.093929], [5.810133, 5.680385, 8.180439], [8.052789, 4.008088, 8.111459], [4.710196, -0.367183, 8.122711], [6.90128, -2.089158, 8.111459], [3.567478, 7.352683, 8.111459], [7.689434, 6.00664, 6.21921], [4.428411, 1.535219, 5.979219], [3.930833, 5.35413, 6.21921], [6.137201, 3.792855, 6.221851], [2.719622, -0.722417, 6.221851]]}}], "run_times": ["r²SCAN equation of state in the DFT code (1 atoms): 6 s on 16 vCPUs (AMD EPYC).", "vibrations with the learned potential PET-OMat (108 atoms): 68 s on 16 vCPUs (Intel Xeon).", "search for sites, and vibrations, with the learned potential PET-OMat, 4 runs (88 to 108 atoms): 90 to 227 s each on 16 vCPUs (AMD EPYC).", "r²SCAN relaxation, 14 runs (88 to 108 atoms): 31 to 584 s each on 16 vCPUs (AMD EPYC, Intel Xeon).", "search for the boundary's structure with the learned potential PET-OMat, 3 runs (88 to 100 atoms): 54 to 67 s each on 16 vCPUs (AMD EPYC, Intel Xeon)."]}